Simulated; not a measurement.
{"material": "Y in Rh at 850 K", "family": "solutes at the grain boundaries of liners, plugs and other chip metals", "design": {"metal": "Rh", "solute": "Y", "kelvin": 850}, "subject": "A solute's segregation to high-angle grain boundaries of a metal", "method": "The DFT code: r²SCAN with PAW at 420 eV and Gaussian smearing of 0.2 eV, extrapolated to none, with spin where the host is Co, and a starting spin on solutes that may keep one. One solute lies in a crystal of 96 to 128 atoms, or at one of three high-angle boundaries in a periodic bicrystal of 80 to 112. The learned potential PET-OMat (or PET-MAD, for Ti, and for O and F in Co, Mo and W) picks up to four sites at each, and DFT relaxes them. The boundaries' widths, the harmonic vibrations and the thermal expansion come from such a potential. White and Coghlan's isotherm combines the sites. Each energy is corrected, from DFT's stress, for the strain that the cell would release if the grain could swell or the boundary widen. The boundary's stiffness is the potential's.", "check_against_measurements": {"summary": "No usable free energy of one solute was found measured in any of these metals, so the checks are on others. On fourteen pairs in Cu, Ni, Al, Pt and Nb, the change between two solutes was 0.28 eV off, against 0.46 for predicting no change, and on ten in Fe it was 0.55 against 0.35, mostly since P and S were 1.1 and 0.7 eV too strong, with nearly every large change in the right direction. The measured values were about 0.6 of ours, so the error grows with the strength. Four pairs in hcp metals were checked, which is too few for a verdict. Ca and Y in Mg (−0.37 and −0.25 eV) were near the −0.32 and −0.27 that we derived from single boundaries' profiles (Mouhib 2024, whose own value from the peak is about −0.16, and Robson 2016). Co and Cr in Zr were too strong by 1.2 and 0.5 eV, against tracer diffusion's −0.07 and 0 (Corvalán Moya 2007), and the cause is unchecked. In an as-grown Ru film, which needn't be at equilibrium, one impurity that segregates in our calculation wasn't enriched at the boundaries (Wang and co-workers). Nothing checks the deepest site or the added volume, and the clean boundaries' energies, which the reports print, failed a check against hot metals, by threefold in W and Mo.", "properties": {"free energy of segregation to the boundaries": {"bar": "unchecked", "least_change_taken_as_resolved": "0.7 eV"}}, "failed": {"a clean boundary's energy": "an error in a change of 0.60 in the logarithm, against a bar of 0.30 and 0.50 for predicting no change"}}, "limits": "Three ordered boundaries stand for a polycrystal's. The sites fill independently, so solutes neither attract nor repel one another, beyond their own images 5 to 10 Å away. Whether the solute would dissolve or precipitate isn't tested. A site is set aside if the boundary rebuilds around it and stays so without the solute. In the small cell one grain can slide about 1 Å towards a solute. Such sites are kept, and their number is rough. A solute with no preference comes out near −0.05 eV, since the sites that are counted can make several monolayers. The boundaries in Ti, hcp Co and Au include twins or other boundaries of low energy, since some that are more general rebuild in the potential. r²SCAN in the DFT code gives hcp Co a fault of −75 mJ/m², against a measured 27 (Korner 1983), and magnetises Pd, which is held nonmagnetic here. The causes are unchecked. A solute with spin starts from one state in each cell, and no lower one is sought. In test cells of non-magnetic metals, of which only Cu's had a grain boundary, other starts lowered none by more than 0.13 eV, except Co in Au (0.7 eV). At the twist boundaries of Ti and hcp Co, the k-mesh lacks some of the cell's symmetry along its long axis, which the DFT code may warn of. The effect wasn't measured.", "values": [{"property": "volume that one dissolved atom adds", "value": 9.487, "unit": "Å³"}, {"property": "free energy of segregation to the boundaries", "value": -1.248, "unit": "eV"}, {"property": "segregation energy at the deepest site that was calculated", "value": -1.507, "unit": "eV"}], "free_energy_of_segregation_eV_by_kelvin": {"400": -1.346, "500": -1.324, "600": -1.302, "700": -1.28, "800": -1.259, "900": -1.238}, "report": "Rh is fcc here, with a = 3.800 Å and a bulk modulus of 282 GPa.\nIn the grain, Y (in place of one Rh, 12 neighbours at 2.76 Å and the next at 3.78) changes the volume by +9.49 Å³, or +69% of one Rh atom's. The learned potential PET-OMat relaxed that cell, and r²SCAN relaxed it further.\nThe energy to move one Y from the grain to each site, without vibrations, so that a negative one attracts it. The learned potential PET-OMat picked and first relaxed these sites, and r²SCAN in the DFT code relaxed them further wherever its forces asked for that. A site's number names a place in that clean boundary, and is the same for every solute in this metal. Its count can take in other sites that are nearly alike.\n  Σ5(210) tilt, clean 1.48 J/m² at 0 K:\n    -1.51 eV, counted as 6.2 sites/nm² (in place of one Rh, 0.0 Å from site 2, 12 neighbours at 2.86–2.90 Å and the next at 3.80)\n    -1.45 eV, counted as 6.2 sites/nm² (in place of one Rh, 0.5 Å from site 3, 15 neighbours at 2.72–3.42 Å and the next at 3.76)\n    -1.38 eV, counted as 6.2 sites/nm² (in place of one Rh, 0.5 Å from site 3, 15 neighbours at 2.72–3.42 Å and the next at 3.78)\n  Σ9(221) tilt, clean 1.19 J/m² at 0 K:\n    -0.89 eV, counted as 9.2 sites/nm² (in place of one Rh, 0.4 Å from site 2, with like sites only 2.69 Å apart, 11 neighbours at 2.55–3.07 Å and the next at 3.37)\n    -0.48 eV, counted as 9.2 sites/nm² (in place of one Rh, 0.3 Å from site 3, with like sites only 2.69 Å apart, 13 neighbours at 2.68–3.38 Å and the next at 3.87)\n    -0.43 eV, counted as 9.2 sites/nm² (in place of one Rh, 0.3 Å from site 4, with like sites only 2.69 Å apart, 11 neighbours at 2.66–3.04 Å and the next at 3.41)\n  Σ5(100) twist, clean 1.22 J/m² at 0 K:\n    -1.15 eV, counted as 5.5 sites/nm² (in place of one Rh, 0.0 Å from site 2, 12 neighbours at 2.82–2.86 Å and the next at 3.73)\n    -0.71 eV, counted as 22.2 sites/nm² (in place of one Rh, 0.3 Å from site 1, with like sites only 2.46 Å apart, 11 neighbours at 2.53–3.13 Å and the next at 3.50)\n    Sites set aside, since the metal stayed rebuilt in the potential once the solute was gone: 1.\nTo the three boundaries together, at 850 K and a quarter of a monolayer, the free energy of segregation is -1.25 eV. It would be -1.32 without the vibrations and thermal expansion, which are the learned potential's, on the structures that it relaxed.", "cells": [{"cell": "clean grain", "k_mesh": [6, 6, 6], "energy_eV": -692849.3279165209, "stress_GPa": [[-0.2297, 0.0, -0.0], [0.0, -0.2297, 0.0], [-0.0, 0.0, -0.2297]], "total_site_moment_bohr_magnetons": 0.0, "start_made_by": "the ideal lattice", "start_angstrom": {"symbols": ["Rh", "Rh", "Rh", "Rh", "Rh", "Rh", "Rh", "Rh", "Rh", "Rh", "Rh", "Rh", "Rh", "Rh", "Rh", "Rh", "Rh", "Rh", "Rh", "Rh", "Rh", "Rh", "Rh", "Rh", "Rh", "Rh", "Rh", "Rh", "Rh", "Rh", "Rh", "Rh", "Rh", "Rh", "Rh", "Rh", "Rh", "Rh", "Rh", "Rh", "Rh", "Rh", "Rh", "Rh", "Rh", "Rh", "Rh", "Rh", "Rh", "Rh", "Rh", "Rh", "Rh", "Rh", "Rh", "Rh", "Rh", "Rh", "Rh", "Rh", "Rh", "Rh", "Rh", "Rh", "Rh", "Rh", "Rh", "Rh", "Rh", "Rh", "Rh", "Rh", "Rh", "Rh", "Rh", "Rh", "Rh", "Rh", "Rh", "Rh", "Rh", "Rh", "Rh", "Rh", "Rh", "Rh", "Rh", "Rh", "Rh", "Rh", "Rh", "Rh", "Rh", "Rh", "Rh", "Rh", "Rh", "Rh", "Rh", "Rh", "Rh", "Rh", "Rh", "Rh", "Rh", "Rh", "Rh", "Rh"], "cell": [[11.3991, 0.0, 0.0], [0.0, 11.3991, 0.0], [0.0, 0.0, 11.3991]], "positions": [[0.0, 0.0, 0.0], [0.0, 1.89985, 1.89985], [1.89985, 0.0, 1.89985], [1.89985, 1.89985, 0.0], [0.0, 0.0, 3.7997], [0.0, 1.89985, 5.69955], [1.89985, 0.0, 5.69955], [1.89985, 1.89985, 3.7997], [0.0, 0.0, 7.5994], [0.0, 1.89985, 9.49925], [1.89985, 0.0, 9.49925], [1.89985, 1.89985, 7.5994], [0.0, 3.7997, 0.0], [0.0, 5.69955, 1.89985], [1.89985, 3.7997, 1.89985], [1.89985, 5.69955, 0.0], [0.0, 3.7997, 3.7997], [0.0, 5.69955, 5.69955], [1.89985, 3.7997, 5.69955], [1.89985, 5.69955, 3.7997], [0.0, 3.7997, 7.5994], [0.0, 5.69955, 9.49925], [1.89985, 3.7997, 9.49925], [1.89985, 5.69955, 7.5994], [0.0, 7.5994, 0.0], [0.0, 9.49925, 1.89985], [1.89985, 7.5994, 1.89985], [1.89985, 9.49925, 0.0], [0.0, 7.5994, 3.7997], [0.0, 9.49925, 5.69955], [1.89985, 7.5994, 5.69955], [1.89985, 9.49925, 3.7997], [0.0, 7.5994, 7.5994], [0.0, 9.49925, 9.49925], [1.89985, 7.5994, 9.49925], [1.89985, 9.49925, 7.5994], [3.7997, 0.0, 0.0], [3.7997, 1.89985, 1.89985], [5.69955, 0.0, 1.89985], [5.69955, 1.89985, 0.0], [3.7997, 0.0, 3.7997], [3.7997, 1.89985, 5.69955], [5.69955, 0.0, 5.69955], [5.69955, 1.89985, 3.7997], [3.7997, 0.0, 7.5994], [3.7997, 1.89985, 9.49925], [5.69955, 0.0, 9.49925], [5.69955, 1.89985, 7.5994], [3.7997, 3.7997, 0.0], [3.7997, 5.69955, 1.89985], [5.69955, 3.7997, 1.89985], [5.69955, 5.69955, 0.0], [3.7997, 3.7997, 3.7997], [3.7997, 5.69955, 5.69955], [5.69955, 3.7997, 5.69955], [5.69955, 5.69955, 3.7997], [3.7997, 3.7997, 7.5994], [3.7997, 5.69955, 9.49925], [5.69955, 3.7997, 9.49925], [5.69955, 5.69955, 7.5994], [3.7997, 7.5994, 0.0], [3.7997, 9.49925, 1.89985], [5.69955, 7.5994, 1.89985], [5.69955, 9.49925, 0.0], [3.7997, 7.5994, 3.7997], [3.7997, 9.49925, 5.69955], [5.69955, 7.5994, 5.69955], [5.69955, 9.49925, 3.7997], [3.7997, 7.5994, 7.5994], [3.7997, 9.49925, 9.49925], [5.69955, 7.5994, 9.49925], [5.69955, 9.49925, 7.5994], [7.5994, 0.0, 0.0], [7.5994, 1.89985, 1.89985], [9.49925, 0.0, 1.89985], [9.49925, 1.89985, 0.0], [7.5994, 0.0, 3.7997], [7.5994, 1.89985, 5.69955], [9.49925, 0.0, 5.69955], [9.49925, 1.89985, 3.7997], [7.5994, 0.0, 7.5994], [7.5994, 1.89985, 9.49925], [9.49925, 0.0, 9.49925], [9.49925, 1.89985, 7.5994], [7.5994, 3.7997, 0.0], [7.5994, 5.69955, 1.89985], [9.49925, 3.7997, 1.89985], [9.49925, 5.69955, 0.0], [7.5994, 3.7997, 3.7997], [7.5994, 5.69955, 5.69955], [9.49925, 3.7997, 5.69955], [9.49925, 5.69955, 3.7997], [7.5994, 3.7997, 7.5994], [7.5994, 5.69955, 9.49925], [9.49925, 3.7997, 9.49925], [9.49925, 5.69955, 7.5994], [7.5994, 7.5994, 0.0], [7.5994, 9.49925, 1.89985], [9.49925, 7.5994, 1.89985], [9.49925, 9.49925, 0.0], [7.5994, 7.5994, 3.7997], [7.5994, 9.49925, 5.69955], [9.49925, 7.5994, 5.69955], [9.49925, 9.49925, 3.7997], [7.5994, 7.5994, 7.5994], [7.5994, 9.49925, 9.49925], [9.49925, 7.5994, 9.49925], [9.49925, 9.49925, 7.5994]]}, "relaxed_by_dft_angstrom": {"symbols": ["Rh", "Rh", "Rh", "Rh", "Rh", "Rh", "Rh", "Rh", "Rh", "Rh", "Rh", "Rh", "Rh", "Rh", "Rh", "Rh", "Rh", "Rh", "Rh", "Rh", "Rh", "Rh", "Rh", "Rh", "Rh", "Rh", "Rh", "Rh", "Rh", "Rh", "Rh", "Rh", "Rh", "Rh", "Rh", "Rh", "Rh", "Rh", "Rh", "Rh", "Rh", "Rh", "Rh", "Rh", "Rh", "Rh", "Rh", "Rh", "Rh", "Rh", "Rh", "Rh", "Rh", "Rh", "Rh", "Rh", "Rh", "Rh", "Rh", "Rh", "Rh", "Rh", "Rh", "Rh", "Rh", "Rh", "Rh", "Rh", "Rh", "Rh", "Rh", "Rh", "Rh", "Rh", "Rh", "Rh", "Rh", "Rh", "Rh", "Rh", "Rh", "Rh", "Rh", "Rh", "Rh", "Rh", "Rh", "Rh", "Rh", "Rh", "Rh", "Rh", "Rh", "Rh", "Rh", "Rh", "Rh", "Rh", "Rh", "Rh", "Rh", "Rh", "Rh", "Rh", "Rh", "Rh", "Rh", "Rh"], "cell": [[11.3991, 0.0, 0.0], [0.0, 11.3991, 0.0], [0.0, 0.0, 11.3991]], "positions": [[-0.0, -0.0, -0.0], [-0.0, 1.89985, 1.89985], [1.89985, -0.0, 1.89985], [1.89985, 1.89985, -0.0], [-0.0, -0.0, 3.7997], [-0.0, 1.89985, 5.69955], [1.89985, -0.0, 5.69955], [1.89985, 1.89985, 3.7997], [-0.0, -0.0, 7.5994], [-0.0, 1.89985, 9.49925], [1.89985, -0.0, 9.49925], [1.89985, 1.89985, 7.5994], [-0.0, 3.7997, -0.0], [-0.0, 5.69955, 1.89985], [1.89985, 3.7997, 1.89985], [1.89985, 5.69955, -0.0], [-0.0, 3.7997, 3.7997], [-0.0, 5.69955, 5.69955], [1.89985, 3.7997, 5.69955], [1.89985, 5.69955, 3.7997], [-0.0, 3.7997, 7.5994], [-0.0, 5.69955, 9.49925], [1.89985, 3.7997, 9.49925], [1.89985, 5.69955, 7.5994], [-0.0, 7.5994, -0.0], [-0.0, 9.49925, 1.89985], [1.89985, 7.5994, 1.89985], [1.89985, 9.49925, -0.0], [-0.0, 7.5994, 3.7997], [-0.0, 9.49925, 5.69955], [1.89985, 7.5994, 5.69955], [1.89985, 9.49925, 3.7997], [-0.0, 7.5994, 7.5994], [-0.0, 9.49925, 9.49925], [1.89985, 7.5994, 9.49925], [1.89985, 9.49925, 7.5994], [3.7997, -0.0, -0.0], [3.7997, 1.89985, 1.89985], [5.69955, -0.0, 1.89985], [5.69955, 1.89985, -0.0], [3.7997, -0.0, 3.7997], [3.7997, 1.89985, 5.69955], [5.69955, -0.0, 5.69955], [5.69955, 1.89985, 3.7997], [3.7997, -0.0, 7.5994], [3.7997, 1.89985, 9.49925], [5.69955, -0.0, 9.49925], [5.69955, 1.89985, 7.5994], [3.7997, 3.7997, -0.0], [3.7997, 5.69955, 1.89985], [5.69955, 3.7997, 1.89985], [5.69955, 5.69955, -0.0], [3.7997, 3.7997, 3.7997], [3.7997, 5.69955, 5.69955], [5.69955, 3.7997, 5.69955], [5.69955, 5.69955, 3.7997], [3.7997, 3.7997, 7.5994], [3.7997, 5.69955, 9.49925], [5.69955, 3.7997, 9.49925], [5.69955, 5.69955, 7.5994], [3.7997, 7.5994, -0.0], [3.7997, 9.49925, 1.89985], [5.69955, 7.5994, 1.89985], [5.69955, 9.49925, -0.0], [3.7997, 7.5994, 3.7997], [3.7997, 9.49925, 5.69955], [5.69955, 7.5994, 5.69955], [5.69955, 9.49925, 3.7997], [3.7997, 7.5994, 7.5994], [3.7997, 9.49925, 9.49925], [5.69955, 7.5994, 9.49925], [5.69955, 9.49925, 7.5994], [7.5994, -0.0, -0.0], [7.5994, 1.89985, 1.89985], [9.49925, -0.0, 1.89985], [9.49925, 1.89985, -0.0], [7.5994, -0.0, 3.7997], [7.5994, 1.89985, 5.69955], [9.49925, -0.0, 5.69955], [9.49925, 1.89985, 3.7997], [7.5994, -0.0, 7.5994], [7.5994, 1.89985, 9.49925], [9.49925, -0.0, 9.49925], [9.49925, 1.89985, 7.5994], [7.5994, 3.7997, -0.0], [7.5994, 5.69955, 1.89985], [9.49925, 3.7997, 1.89985], [9.49925, 5.69955, -0.0], [7.5994, 3.7997, 3.7997], [7.5994, 5.69955, 5.69955], [9.49925, 3.7997, 5.69955], [9.49925, 5.69955, 3.7997], [7.5994, 3.7997, 7.5994], [7.5994, 5.69955, 9.49925], [9.49925, 3.7997, 9.49925], [9.49925, 5.69955, 7.5994], [7.5994, 7.5994, -0.0], [7.5994, 9.49925, 1.89985], [9.49925, 7.5994, 1.89985], [9.49925, 9.49925, -0.0], [7.5994, 7.5994, 3.7997], [7.5994, 9.49925, 5.69955], [9.49925, 7.5994, 5.69955], [9.49925, 9.49925, 3.7997], [7.5994, 7.5994, 7.5994], [7.5994, 9.49925, 9.49925], [9.49925, 7.5994, 9.49925], [9.49925, 9.49925, 7.5994]]}}, {"cell": "grain with one Y", "site": "in place of one Rh, 12 neighbours at 2.76 Å and the next at 3.78", "energy_from_the_grain_eV": 0.0, "k_mesh": [6, 6, 6], "energy_eV": -690294.8157134837, "stress_GPa": [[-2.0366, 0.0, 0.0], [0.0, -2.0366, 0.0], [0.0, 0.0, -2.0366]], "total_site_moment_bohr_magnetons": 0.0, "start_made_by": "relaxation in the learned potential PET-OMat", "start_angstrom": {"symbols": ["Y", "Rh", "Rh", "Rh", "Rh", "Rh", "Rh", "Rh", "Rh", "Rh", "Rh", "Rh", "Rh", "Rh", "Rh", "Rh", "Rh", "Rh", "Rh", "Rh", "Rh", "Rh", "Rh", "Rh", "Rh", "Rh", "Rh", "Rh", "Rh", "Rh", "Rh", "Rh", "Rh", "Rh", "Rh", "Rh", "Rh", "Rh", "Rh", "Rh", "Rh", "Rh", "Rh", "Rh", "Rh", "Rh", "Rh", "Rh", "Rh", "Rh", "Rh", "Rh", "Rh", "Rh", "Rh", "Rh", "Rh", "Rh", "Rh", "Rh", "Rh", "Rh", "Rh", "Rh", "Rh", "Rh", "Rh", "Rh", "Rh", "Rh", "Rh", "Rh", "Rh", "Rh", "Rh", "Rh", "Rh", "Rh", "Rh", "Rh", "Rh", "Rh", "Rh", "Rh", "Rh", "Rh", "Rh", "Rh", "Rh", "Rh", "Rh", "Rh", "Rh", "Rh", "Rh", "Rh", "Rh", "Rh", "Rh", "Rh", "Rh", "Rh", "Rh", "Rh", "Rh", "Rh", "Rh", "Rh"], "cell": [[11.3991, 0.0, 0.0], [0.0, 11.3991, 0.0], [0.0, 0.0, 11.3991]], "positions": [[0.001141, 0.002503, 0.005775], [0.001141, 1.955149, 1.958421], [1.953787, 0.002503, 1.958421], [1.953787, 1.955149, 0.005775], [0.001141, 0.002503, 3.792323], [0.001141, 1.903877, 5.705325], [1.902516, 0.002503, 5.705325], [1.906146, 1.907508, 3.813964], [0.001141, 0.002503, 7.618327], [0.001141, 1.955149, 9.452229], [1.953787, 0.002503, 9.452229], [1.906146, 1.907508, 7.596686], [0.001141, 3.789051, 0.005775], [0.001141, 5.702053, 1.907149], [1.906146, 3.810692, 1.91078], [1.902516, 5.702053, 0.005775], [0.001141, 3.83161, 3.834882], [0.001141, 5.702053, 5.705325], [1.908832, 3.803645, 5.705325], [1.908832, 5.702053, 3.806917], [0.001141, 3.83161, 7.575768], [0.001141, 5.702053, 9.503501], [1.906146, 3.810692, 9.49987], [1.908832, 5.702053, 7.603733], [0.001141, 7.615056, 0.005775], [0.001141, 9.448958, 1.958421], [1.906146, 7.593414, 1.91078], [1.953787, 9.448958, 0.005775], [0.001141, 7.572496, 3.834882], [0.001141, 9.500229, 5.705325], [1.908832, 7.600462, 5.705325], [1.906146, 9.496598, 3.813964], [0.001141, 7.572496, 7.575768], [0.001141, 9.448958, 9.452229], [1.906146, 7.593414, 9.49987], [1.906146, 9.496598, 7.596686], [3.787689, 0.002503, 0.005775], [3.80933, 1.907508, 1.91078], [5.700691, 0.002503, 1.907149], [5.700691, 1.903877, 0.005775], [3.830248, 0.002503, 3.834882], [3.802283, 1.910194, 5.705325], [5.700691, 0.002503, 5.705325], [5.700691, 1.910194, 3.806917], [3.830248, 0.002503, 7.575768], [3.80933, 1.907508, 9.49987], [5.700691, 0.002503, 9.503501], [5.700691, 1.910194, 7.603733], [3.830248, 3.83161, 0.005775], [3.802283, 5.702053, 1.913465], [5.700691, 3.803645, 1.913465], [5.700691, 5.702053, 0.005775], [3.802616, 3.803977, 3.807249], [3.804387, 5.702053, 5.705325], [5.700691, 3.805748, 5.705325], [5.700691, 5.702053, 3.80902], [3.802616, 3.803977, 7.603401], [3.802283, 5.702053, 9.497185], [5.700691, 3.803645, 9.497185], [5.700691, 5.702053, 7.60163], [3.830248, 7.572496, 0.005775], [3.80933, 9.496598, 1.91078], [5.700691, 7.600462, 1.913465], [5.700691, 9.500229, 0.005775], [3.802616, 7.600129, 3.807249], [3.802283, 9.493913, 5.705325], [5.700691, 7.598358, 5.705325], [5.700691, 9.493913, 3.806917], [3.802616, 7.600129, 7.603401], [3.80933, 9.496598, 9.49987], [5.700691, 7.600462, 9.497185], [5.700691, 9.493913, 7.603733], [7.613694, 0.002503, 0.005775], [7.592053, 1.907508, 1.91078], [9.447596, 0.002503, 1.958421], [9.447596, 1.955149, 0.005775], [7.571135, 0.002503, 3.834882], [7.5991, 1.910194, 5.705325], [9.498867, 0.002503, 5.705325], [9.495237, 1.907508, 3.813964], [7.571135, 0.002503, 7.575768], [7.592053, 1.907508, 9.49987], [9.447596, 0.002503, 9.452229], [9.495237, 1.907508, 7.596686], [7.571135, 3.83161, 0.005775], [7.5991, 5.702053, 1.913465], [9.495237, 3.810692, 1.91078], [9.498867, 5.702053, 0.005775], [7.598767, 3.803977, 3.807249], [7.596996, 5.702053, 5.705325], [9.492551, 3.803645, 5.705325], [9.492551, 5.702053, 3.806917], [7.598767, 3.803977, 7.603401], [7.5991, 5.702053, 9.497185], [9.495237, 3.810692, 9.49987], [9.492551, 5.702053, 7.603733], [7.571135, 7.572496, 0.005775], [7.592053, 9.496598, 1.91078], [9.495237, 7.593414, 1.91078], [9.447596, 9.448958, 0.005775], [7.598767, 7.600129, 3.807249], [7.5991, 9.493913, 5.705325], [9.492551, 7.600462, 5.705325], [9.495237, 9.496598, 3.813964], [7.598767, 7.600129, 7.603401], [7.592053, 9.496598, 9.49987], [9.495237, 7.593414, 9.49987], [9.495237, 9.496598, 7.596686]]}, "relaxed_by_dft_angstrom": {"symbols": ["Y", "Rh", "Rh", "Rh", "Rh", "Rh", "Rh", "Rh", "Rh", "Rh", "Rh", "Rh", "Rh", "Rh", "Rh", "Rh", "Rh", "Rh", "Rh", "Rh", "Rh", "Rh", "Rh", "Rh", "Rh", "Rh", "Rh", "Rh", "Rh", "Rh", "Rh", "Rh", "Rh", "Rh", "Rh", "Rh", "Rh", "Rh", "Rh", "Rh", "Rh", "Rh", "Rh", "Rh", "Rh", "Rh", "Rh", "Rh", "Rh", "Rh", "Rh", "Rh", "Rh", "Rh", "Rh", "Rh", "Rh", "Rh", "Rh", "Rh", "Rh", "Rh", "Rh", "Rh", "Rh", "Rh", "Rh", "Rh", "Rh", "Rh", "Rh", "Rh", "Rh", "Rh", "Rh", "Rh", "Rh", "Rh", "Rh", "Rh", "Rh", "Rh", "Rh", "Rh", "Rh", "Rh", "Rh", "Rh", "Rh", "Rh", "Rh", "Rh", "Rh", "Rh", "Rh", "Rh", "Rh", "Rh", "Rh", "Rh", "Rh", "Rh", "Rh", "Rh", "Rh", "Rh", "Rh", "Rh"], "cell": [[11.3991, 0.0, 0.0], [0.0, 11.3991, 0.0], [0.0, 0.0, 11.3991]], "positions": [[0.001141, 0.002503, 0.005775], [0.001141, 1.952261, 1.955533], [1.950899, 0.002503, 1.955533], [1.950899, 1.952261, 0.005775], [0.001141, 0.002503, 3.786736], [0.001141, 1.901455, 5.705325], [1.900093, 0.002503, 5.705325], [1.905607, 1.906969, 3.812861], [0.001141, 0.002503, 7.623914], [0.001141, 1.952261, 9.455117], [1.950899, 0.002503, 9.455117], [1.905607, 1.906969, 7.597789], [0.001141, 3.783464, 0.005775], [0.001141, 5.702053, 1.904726], [1.905607, 3.809589, 1.910241], [1.900093, 5.702053, 0.005775], [0.001141, 3.832688, 3.83596], [0.001141, 5.702053, 5.705325], [1.908782, 3.802894, 5.705325], [1.908782, 5.702053, 3.806166], [0.001141, 3.832688, 7.57469], [0.001141, 5.702053, 9.505924], [1.905607, 3.809589, 9.500409], [1.908782, 5.702053, 7.604484], [0.001141, 7.620642, 0.005775], [0.001141, 9.451845, 1.955533], [1.905607, 7.594517, 1.910241], [1.950899, 9.451845, 0.005775], [0.001141, 7.571418, 3.83596], [0.001141, 9.502652, 5.705325], [1.908782, 7.601212, 5.705325], [1.905607, 9.497137, 3.812861], [0.001141, 7.571418, 7.57469], [0.001141, 9.451845, 9.455117], [1.905607, 7.594517, 9.500409], [1.905607, 9.497137, 7.597789], [3.782102, 0.002503, 0.005775], [3.808227, 1.906969, 1.910241], [5.700691, 0.002503, 1.904726], [5.700691, 1.901455, 0.005775], [3.831326, 0.002503, 3.83596], [3.801532, 1.910144, 5.705325], [5.700691, 0.002503, 5.705325], [5.700691, 1.910144, 3.806166], [3.831326, 0.002503, 7.57469], [3.808227, 1.906969, 9.500409], [5.700691, 0.002503, 9.505924], [5.700691, 1.910144, 7.604484], [3.831326, 3.832688, 0.005775], [3.801532, 5.702053, 1.913416], [5.700691, 3.802894, 1.913416], [5.700691, 5.702053, 0.005775], [3.801343, 3.802705, 3.805977], [3.804921, 5.702053, 5.705325], [5.700691, 3.806283, 5.705325], [5.700691, 5.702053, 3.809555], [3.801343, 3.802705, 7.604673], [3.801532, 5.702053, 9.497234], [5.700691, 3.802894, 9.497234], [5.700691, 5.702053, 7.601095], [3.831326, 7.571418, 0.005775], [3.808227, 9.497137, 1.910241], [5.700691, 7.601212, 1.913416], [5.700691, 9.502652, 0.005775], [3.801343, 7.601401, 3.805977], [3.801532, 9.493962, 5.705325], [5.700691, 7.597823, 5.705325], [5.700691, 9.493962, 3.806166], [3.801343, 7.601401, 7.604673], [3.808227, 9.497137, 9.500409], [5.700691, 7.601212, 9.497234], [5.700691, 9.493962, 7.604484], [7.61928, 0.002503, 0.005775], [7.593155, 1.906969, 1.910241], [9.450483, 0.002503, 1.955533], [9.450483, 1.952261, 0.005775], [7.570057, 0.002503, 3.83596], [7.59985, 1.910144, 5.705325], [9.50129, 0.002503, 5.705325], [9.495776, 1.906969, 3.812861], [7.570057, 0.002503, 7.57469], [7.593155, 1.906969, 9.500409], [9.450483, 0.002503, 9.455117], [9.495776, 1.906969, 7.597789], [7.570057, 3.832688, 0.005775], [7.59985, 5.702053, 1.913416], [9.495776, 3.809589, 1.910241], [9.50129, 5.702053, 0.005775], [7.600039, 3.802705, 3.805977], [7.596462, 5.702053, 5.705325], [9.492601, 3.802894, 5.705325], [9.492601, 5.702053, 3.806166], [7.600039, 3.802705, 7.604673], [7.59985, 5.702053, 9.497234], [9.495776, 3.809589, 9.500409], [9.492601, 5.702053, 7.604484], [7.570057, 7.571418, 0.005775], [7.593155, 9.497137, 1.910241], [9.495776, 7.594517, 1.910241], [9.450483, 9.451845, 0.005775], [7.600039, 7.601401, 3.805977], [7.59985, 9.493962, 5.705325], [9.492601, 7.601212, 5.705325], [9.495776, 9.497137, 3.812861], [7.600039, 7.601401, 7.604673], [7.593155, 9.497137, 9.500409], [9.495776, 7.594517, 9.500409], [9.495776, 9.497137, 7.597789]]}}, {"cell": "clean Σ5(210) tilt boundary", "k_mesh": [4, 4, 2], "energy_eV": -564531.9694971903, "stress_GPa": [[2.7026, -0.0021, 0.0071], [-0.0021, 3.1722, 0.1587], [0.0071, 0.1587, -0.5658]], "total_site_moment_bohr_magnetons": 0.0, "start_made_by": "relaxation in the learned potential PET-OMat", "start_angstrom": {"symbols": ["Rh", "Rh", "Rh", "Rh", "Rh", "Rh", "Rh", "Rh", "Rh", "Rh", "Rh", "Rh", "Rh", "Rh", "Rh", "Rh", "Rh", "Rh", "Rh", "Rh", "Rh", "Rh", "Rh", "Rh", "Rh", "Rh", "Rh", "Rh", "Rh", "Rh", "Rh", "Rh", "Rh", "Rh", "Rh", "Rh", "Rh", "Rh", "Rh", "Rh", "Rh", "Rh", "Rh", "Rh", "Rh", "Rh", "Rh", "Rh", "Rh", "Rh", "Rh", "Rh", "Rh", "Rh", "Rh", "Rh", "Rh", "Rh", "Rh", "Rh", "Rh", "Rh", "Rh", "Rh", "Rh", "Rh", "Rh", "Rh", "Rh", "Rh", "Rh", "Rh", "Rh", "Rh", "Rh", "Rh", "Rh", "Rh", "Rh", "Rh", "Rh", "Rh", "Rh", "Rh", "Rh", "Rh", "Rh", "Rh"], "cell": [[7.5994, 0.0, 0.0], [0.0, 8.496387, -0.0], [1.89985, 0.849639, 19.427952]], "positions": [[7.596911, 0.836506, 15.005157], [1.896369, 2.531126, 16.192965], [7.596736, 4.255372, 16.850908], [7.596202, 1.684321, 17.705224], [1.896916, 3.423591, 18.623136], [9.496201, 0.852896, 19.439225], [1.896686, 1.680757, 0.827361], [3.796801, 3.420027, 1.745274], [3.796267, 0.848975, 2.59959], [1.897233, 2.573221, 3.257532], [1.896242, 8.516035, 4.44534], [1.897138, 2.530826, 13.818688], [3.796963, 4.25387, 13.189652], [7.596602, 1.695828, 12.287103], [1.897002, 3.428411, 11.379844], [1.896753, 0.853775, 10.612865], [7.596351, 2.552174, 9.725249], [1.896849, 4.250572, 8.837632], [1.896601, 1.675936, 8.070653], [3.7964, 3.408519, 7.163394], [7.59604, 0.850477, 6.260846], [1.896464, 2.573521, 5.631809], [1.897361, 5.0847, 15.005157], [3.796219, 6.77932, 16.192965], [1.897186, 8.503566, 16.850908], [1.896652, 5.932514, 17.705224], [3.796766, 7.671784, 18.623136], [3.796651, 5.10109, 19.439225], [3.796536, 5.928951, 0.827361], [5.696651, 7.668221, 1.745274], [5.696117, 5.097169, 2.59959], [3.797083, 6.821415, 3.257532], [3.796092, 4.267841, 4.44534], [3.796988, 6.77902, 13.818688], [5.696813, 8.502064, 13.189652], [1.897052, 5.944022, 12.287103], [3.796852, 7.676605, 11.379844], [3.796603, 5.101969, 10.612865], [1.896801, 6.800368, 9.725249], [3.796699, 8.498766, 8.837632], [3.796451, 5.92413, 8.070653], [5.69625, 7.656713, 7.163394], [1.89649, 5.098671, 6.260846], [3.796314, 6.821715, 5.631809], [3.797211, 0.836506, 15.005157], [5.696069, 2.531126, 16.192965], [3.797036, 4.255372, 16.850908], [3.796502, 1.684321, 17.705224], [5.696616, 3.423591, 18.623136], [5.696501, 0.852896, 19.439225], [5.696386, 1.680757, 0.827361], [7.596501, 3.420027, 1.745274], [7.595967, 0.848975, 2.59959], [5.696933, 2.573221, 3.257532], [5.695942, 8.516035, 4.44534], [5.696838, 2.530826, 13.818688], [7.596663, 4.25387, 13.189652], [3.796902, 1.695828, 12.287103], [5.696702, 3.428411, 11.379844], [5.696453, 0.853775, 10.612865], [3.796651, 2.552174, 9.725249], [5.696549, 4.250572, 8.837632], [5.696301, 1.675936, 8.070653], [7.5961, 3.408519, 7.163394], [3.79634, 0.850477, 6.260846], [5.696164, 2.573521, 5.631809], [5.697061, 5.0847, 15.005157], [7.595919, 6.77932, 16.192965], [5.696886, 8.503566, 16.850908], [5.696352, 5.932514, 17.705224], [7.596466, 7.671784, 18.623136], [7.596351, 5.10109, 19.439225], [7.596236, 5.928951, 0.827361], [1.896951, 7.668221, 1.745274], [1.896417, 5.097169, 2.59959], [7.596783, 6.821415, 3.257532], [7.595792, 4.267841, 4.44534], [7.596688, 6.77902, 13.818688], [1.897113, 8.502064, 13.189652], [5.696752, 5.944022, 12.287103], [7.596552, 7.676605, 11.379844], [7.596303, 5.101969, 10.612865], [5.696501, 6.800368, 9.725249], [7.596399, 8.498766, 8.837632], [7.596151, 5.92413, 8.070653], [1.89655, 7.656713, 7.163394], [5.69619, 5.098671, 6.260846], [7.596014, 6.821715, 5.631809]]}, "relaxed_by_dft_angstrom": {"symbols": ["Rh", "Rh", "Rh", "Rh", "Rh", "Rh", "Rh", "Rh", "Rh", "Rh", "Rh", "Rh", "Rh", "Rh", "Rh", "Rh", "Rh", "Rh", "Rh", "Rh", "Rh", "Rh", "Rh", "Rh", "Rh", "Rh", "Rh", "Rh", "Rh", "Rh", "Rh", "Rh", "Rh", "Rh", "Rh", "Rh", "Rh", "Rh", "Rh", "Rh", "Rh", "Rh", "Rh", "Rh", "Rh", "Rh", "Rh", "Rh", "Rh", "Rh", "Rh", "Rh", "Rh", "Rh", "Rh", "Rh", "Rh", "Rh", "Rh", "Rh", "Rh", "Rh", "Rh", "Rh", "Rh", "Rh", "Rh", "Rh", "Rh", "Rh", "Rh", "Rh", "Rh", "Rh", "Rh", "Rh", "Rh", "Rh", "Rh", "Rh", "Rh", "Rh", "Rh", "Rh", "Rh", "Rh", "Rh", "Rh"], "cell": [[7.5994, 0.0, 0.0], [0.0, 8.496387, 0.0], [1.89985, 0.849639, 19.427952]], "positions": [[7.595962, 0.841296, 15.005958], [1.896758, 2.525566, 16.189626], [7.596158, 4.248913, 16.848943], [7.596286, 1.689015, 17.716174], [1.896842, 3.413995, 18.619415], [9.496201, 0.852897, 19.439225], [1.896761, 1.690352, 0.831082], [3.796716, 3.415333, 1.734323], [3.796845, 0.855435, 2.601555], [1.896845, 2.578782, 3.260871], [1.89719, 8.511245, 4.444539], [1.896626, 2.529513, 13.820144], [3.796508, 4.249525, 13.188499], [7.596105, 1.703137, 12.272318], [1.896562, 3.425291, 11.381947], [1.896592, 0.853884, 10.609467], [7.596351, 2.552174, 9.725249], [1.89701, 4.250464, 8.84103], [1.89704, 1.679057, 8.068551], [3.796898, 3.40121, 7.178179], [7.596494, 0.854823, 6.261998], [1.896976, 2.574835, 5.630353], [1.896412, 5.08949, 15.005958], [3.796608, 6.773759, 16.189626], [1.896608, 8.497106, 16.848943], [1.896736, 5.937208, 17.716174], [3.796692, 7.662189, 18.619415], [3.796651, 5.10109, 19.439225], [3.796611, 5.938546, 0.831082], [5.696566, 7.663527, 1.734323], [5.696695, 5.103628, 2.601555], [3.796695, 6.826975, 3.260871], [3.79704, 4.263051, 4.444539], [3.796476, 6.777706, 13.820144], [5.696358, 8.497718, 13.188499], [1.896555, 5.951331, 12.272318], [3.796412, 7.673484, 11.381947], [3.796442, 5.102077, 10.609467], [1.896801, 6.800367, 9.725249], [3.79686, 8.498657, 8.84103], [3.79689, 5.92725, 8.068551], [5.696748, 7.649404, 7.178179], [1.896944, 5.103017, 6.261998], [3.796826, 6.823028, 5.630353], [3.796262, 0.841296, 15.005958], [5.696458, 2.525566, 16.189626], [3.796458, 4.248913, 16.848943], [3.796586, 1.689015, 17.716174], [5.696542, 3.413995, 18.619415], [5.696501, 0.852897, 19.439225], [5.696461, 1.690352, 0.831082], [7.596416, 3.415333, 1.734323], [7.596545, 0.855435, 2.601555], [5.696545, 2.578782, 3.260871], [5.69689, 8.511245, 4.444539], [5.696326, 2.529513, 13.820144], [7.596208, 4.249525, 13.188499], [3.796405, 1.703137, 12.272318], [5.696262, 3.425291, 11.381947], [5.696292, 0.853884, 10.609467], [3.796651, 2.552174, 9.725249], [5.69671, 4.250464, 8.84103], [5.69674, 1.679057, 8.068551], [7.596598, 3.40121, 7.178179], [3.796794, 0.854823, 6.261998], [5.696676, 2.574835, 5.630353], [5.696112, 5.08949, 15.005958], [7.596308, 6.773759, 16.189626], [5.696308, 8.497106, 16.848943], [5.696436, 5.937208, 17.716174], [7.596392, 7.662189, 18.619415], [7.596351, 5.10109, 19.439225], [7.596311, 5.938546, 0.831082], [1.896866, 7.663527, 1.734323], [1.896995, 5.103628, 2.601555], [7.596395, 6.826975, 3.260871], [7.59674, 4.263051, 4.444539], [7.596176, 6.777706, 13.820144], [1.896658, 8.497718, 13.188499], [5.696255, 5.951331, 12.272318], [7.596112, 7.673484, 11.381947], [7.596142, 5.102077, 10.609467], [5.696501, 6.800367, 9.725249], [7.59656, 8.498657, 8.84103], [7.59659, 5.92725, 8.068551], [1.897048, 7.649404, 7.178179], [5.696644, 5.103017, 6.261998], [7.596526, 6.823028, 5.630353]]}}, {"cell": "Σ5(210) tilt boundary with one Y", "site": "in place of one Rh, 0.0 Å from site 2, 12 neighbours at 2.86–2.90 Å and the next at 3.80", "energy_from_the_grain_eV": -1.507, "k_mesh": [4, 4, 2], "energy_eV": -561978.9511377166, "stress_GPa": [[0.8831, -0.0033, 0.0086], [-0.0033, 1.3725, 0.0975], [0.0086, 0.0975, -3.1327]], "total_site_moment_bohr_magnetons": 0.0, "start_made_by": "relaxation in the learned potential PET-OMat", "start_angstrom": {"symbols": ["Rh", "Rh", "Rh", "Rh", "Rh", "Rh", "Rh", "Rh", "Rh", "Rh", "Rh", "Rh", "Rh", "Rh", "Rh", "Rh", "Rh", "Rh", "Rh", "Rh", "Rh", "Rh", "Y", "Rh", "Rh", "Rh", "Rh", "Rh", "Rh", "Rh", "Rh", "Rh", "Rh", "Rh", "Rh", "Rh", "Rh", "Rh", "Rh", "Rh", "Rh", "Rh", "Rh", "Rh", "Rh", "Rh", "Rh", "Rh", "Rh", "Rh", "Rh", "Rh", "Rh", "Rh", "Rh", "Rh", "Rh", "Rh", "Rh", "Rh", "Rh", "Rh", "Rh", "Rh", "Rh", "Rh", "Rh", "Rh", "Rh", "Rh", "Rh", "Rh", "Rh", "Rh", "Rh", "Rh", "Rh", "Rh", "Rh", "Rh", "Rh", "Rh", "Rh", "Rh", "Rh", "Rh", "Rh", "Rh"], "cell": [[7.5994, 0.0, 0.0], [0.0, 8.496387, 0.0], [1.89985, 0.849639, 19.427952]], "positions": [[7.590304, 0.849383, 15.013023], [1.897615, 2.470706, 16.212363], [7.565383, 4.232718, 16.961544], [7.597419, 1.678614, 17.738608], [1.898038, 3.420117, 18.62272], [9.49781, 0.85128, 19.460921], [1.894578, 1.691437, 0.852426], [3.798083, 3.423742, 1.774391], [3.797812, 0.863844, 2.635062], [1.892492, 2.579226, 3.275145], [1.897325, 8.516531, 4.460433], [1.895789, 2.472514, 13.802785], [3.831668, 4.233375, 13.086232], [7.592481, 1.692009, 12.262062], [1.895617, 3.433495, 11.39259], [1.895423, 0.854751, 10.600496], [7.596945, 2.555256, 9.714914], [1.895963, 4.254946, 8.83459], [1.895864, 1.687143, 8.06602], [3.793725, 3.406921, 7.172303], [7.592043, 0.864001, 6.257351], [1.895588, 2.579909, 5.636135], [1.895674, 5.099994, 15.012781], [3.873845, 6.802208, 16.212108], [1.897616, 8.438454, 16.871205], [1.89794, 5.966959, 17.769629], [3.796767, 7.660678, 18.656086], [3.794338, 5.108409, 19.489684], [3.797959, 5.940232, 0.863534], [5.697479, 7.671231, 1.762675], [5.697242, 5.109282, 2.639681], [3.798726, 6.834581, 3.275804], [3.794977, 4.264578, 4.461513], [3.871798, 6.802535, 13.804878], [5.695664, 8.542455, 13.137356], [1.89601, 5.982373, 12.229692], [3.792653, 7.673999, 11.356672], [3.789572, 5.109239, 10.573031], [1.895606, 6.8207, 9.67899], [3.797147, 8.507701, 8.824729], [3.796407, 5.932299, 8.05116], [5.69624, 7.655938, 7.170097], [1.895647, 5.110199, 6.259105], [3.794994, 6.831621, 5.631484], [3.800564, 0.847252, 15.012944], [5.697331, 2.539816, 16.202943], [3.82917, 4.232508, 16.961448], [3.79831, 1.678844, 17.739208], [5.697835, 3.39027, 18.688124], [5.697796, 0.854528, 19.48786], [5.701249, 1.69139, 0.851662], [7.598108, 3.417187, 1.753969], [7.598493, 0.862199, 2.615566], [5.703904, 2.578381, 3.273879], [5.6962, 8.516869, 4.452492], [5.69499, 2.544444, 13.82], [7.558582, 4.23358, 13.08731], [3.798832, 1.691717, 12.261598], [5.695046, 3.402881, 11.323452], [5.695385, 0.853221, 10.576668], [3.793327, 2.555142, 9.715048], [5.6955, 4.258115, 8.818195], [5.695384, 1.684547, 8.053632], [7.598279, 3.407069, 7.172713], [3.799399, 0.863917, 6.257456], [5.695557, 2.586303, 5.632671], [5.693674, 5.086978, 15.013366], [7.521166, 6.802685, 16.210979], [5.697195, 8.539735, 16.917719], [5.698089, 5.930795, 17.778171], [7.598998, 7.660145, 18.655429], [7.601576, 5.108424, 19.489934], [7.597455, 5.954253, 0.885391], [1.898912, 7.670746, 1.763366], [1.899302, 5.109751, 2.639063], [7.597245, 6.83601, 3.276931], [7.598207, 4.262818, 4.457899], [7.518665, 6.802536, 13.804745], [1.895598, 8.436996, 13.183726], [5.69563, 5.946746, 12.21865], [7.59755, 7.673661, 11.356737], [7.600713, 5.108971, 10.573531], [5.695035, 6.804296, 9.704445], [7.59402, 8.507489, 8.824817], [7.594501, 5.93144, 8.052557], [1.89608, 7.660077, 7.170123], [5.696279, 5.112073, 6.255346], [7.595999, 6.833044, 5.631236]]}, "relaxed_by_dft_angstrom": {"symbols": ["Rh", "Rh", "Rh", "Rh", "Rh", "Rh", "Rh", "Rh", "Rh", "Rh", "Rh", "Rh", "Rh", "Rh", "Rh", "Rh", "Rh", "Rh", "Rh", "Rh", "Rh", "Rh", "Y", "Rh", "Rh", "Rh", "Rh", "Rh", "Rh", "Rh", "Rh", "Rh", "Rh", "Rh", "Rh", "Rh", "Rh", "Rh", "Rh", "Rh", "Rh", "Rh", "Rh", "Rh", "Rh", "Rh", "Rh", "Rh", "Rh", "Rh", "Rh", "Rh", "Rh", "Rh", "Rh", "Rh", "Rh", "Rh", "Rh", "Rh", "Rh", "Rh", "Rh", "Rh", "Rh", "Rh", "Rh", "Rh", "Rh", "Rh", "Rh", "Rh", "Rh", "Rh", "Rh", "Rh", "Rh", "Rh", "Rh", "Rh", "Rh", "Rh", "Rh", "Rh", "Rh", "Rh", "Rh", "Rh"], "cell": [[7.5994, 0.0, 0.0], [0.0, 8.496387, 0.0], [1.89985, 0.849639, 19.427952]], "positions": [[7.595043, 0.836334, 15.011452], [1.897063, 2.470013, 16.211212], [7.563379, 4.230655, 16.965799], [7.595851, 1.679694, 17.73585], [1.897297, 3.426455, 18.621878], [9.497026, 0.850872, 19.465628], [1.88982, 1.68903, 0.851474], [3.797566, 3.425346, 1.773803], [3.7969, 0.864282, 2.636761], [1.892407, 2.579361, 3.274582], [1.898158, 8.519376, 4.460429], [1.896444, 2.465935, 13.803942], [3.834089, 4.229954, 13.085816], [7.59076, 1.692257, 12.263405], [1.896302, 3.437899, 11.393231], [1.895735, 0.852697, 10.597732], [7.602155, 2.553772, 9.71581], [1.896925, 4.254805, 8.832504], [1.896661, 1.686475, 8.063236], [3.792216, 3.407946, 7.172337], [7.590971, 0.865677, 6.254127], [1.896593, 2.580538, 5.635678], [1.896697, 5.092426, 15.010701], [3.871205, 6.808042, 16.218072], [1.897115, 8.435164, 16.871015], [1.897011, 5.963674, 17.754192], [3.794756, 7.665173, 18.659411], [3.792797, 5.108295, 19.490517], [3.797745, 5.938978, 0.86027], [5.696941, 7.671536, 1.763592], [5.696641, 5.109409, 2.643066], [3.797769, 6.833999, 3.276031], [3.79462, 4.264394, 4.460113], [3.871912, 6.810475, 13.804417], [5.695937, 8.545908, 13.139754], [1.896326, 5.976343, 12.248062], [3.792469, 7.675559, 11.353788], [3.790099, 5.109419, 10.574321], [1.896526, 6.816211, 9.677792], [3.797601, 8.506777, 8.822686], [3.798077, 5.932632, 8.049813], [5.696267, 7.657798, 7.168178], [1.896333, 5.110364, 6.253959], [3.795188, 6.833737, 5.63152], [3.797369, 0.837102, 15.011317], [5.697008, 2.542065, 16.201343], [3.830364, 4.23093, 16.965934], [3.798051, 1.679868, 17.736057], [5.696965, 3.394519, 18.691676], [5.696764, 0.854025, 19.486129], [5.704293, 1.689031, 0.850297], [7.596654, 3.41553, 1.755194], [7.597375, 0.86095, 2.620449], [5.702621, 2.575497, 3.274178], [5.695548, 8.517977, 4.455076], [5.695375, 2.54517, 13.82243], [7.557783, 4.229953, 13.085865], [3.800977, 1.691836, 12.263503], [5.695772, 3.403535, 11.319041], [5.695926, 0.853018, 10.57632], [3.789585, 2.553589, 9.716499], [5.695506, 4.259124, 8.816807], [5.695783, 1.683822, 8.053776], [7.600088, 3.408739, 7.172598], [3.801629, 0.864327, 6.254707], [5.695781, 2.590616, 5.633706], [5.696535, 5.103099, 15.009407], [7.523124, 6.808673, 16.217899], [5.697005, 8.543479, 16.91309], [5.697045, 5.926092, 17.774274], [7.599279, 7.665446, 18.659911], [7.601368, 5.10846, 19.490762], [7.596323, 5.949759, 0.886411], [1.897731, 7.670959, 1.763787], [1.898013, 5.110355, 2.639258], [7.597007, 6.833511, 3.279621], [7.598644, 4.263513, 4.459017], [7.519863, 6.810113, 13.804164], [1.896115, 8.431542, 13.178026], [5.695564, 5.939247, 12.227969], [7.59908, 7.675547, 11.354051], [7.601531, 5.109409, 10.57435], [5.695661, 6.8022, 9.708777], [7.594582, 8.506638, 8.822794], [7.594025, 5.930513, 8.052677], [1.895911, 7.662433, 7.165901], [5.696083, 5.112576, 6.251424], [7.596297, 6.836964, 5.632579]]}}, {"cell": "Σ5(210) tilt boundary with one Y", "site": "in place of one Rh, 0.5 Å from site 3, 15 neighbours at 2.72–3.42 Å and the next at 3.76", "energy_from_the_grain_eV": -1.454, "k_mesh": [4, 4, 2], "energy_eV": -561978.9524540681, "stress_GPa": [[0.7086, -0.0043, 0.0024], [-0.0043, 0.6511, -0.4052], [0.0024, -0.4052, -1.6698]], "total_site_moment_bohr_magnetons": 0.0, "start_made_by": "relaxation in the learned potential PET-OMat", "start_angstrom": {"symbols": ["Rh", "Rh", "Rh", "Rh", "Rh", "Rh", "Rh", "Rh", "Rh", "Rh", "Rh", "Rh", "Rh", "Rh", "Rh", "Rh", "Rh", "Rh", "Rh", "Rh", "Rh", "Rh", "Rh", "Rh", "Rh", "Rh", "Rh", "Rh", "Rh", "Rh", "Rh", "Rh", "Rh", "Rh", "Rh", "Rh", "Rh", "Rh", "Rh", "Rh", "Rh", "Rh", "Rh", "Rh", "Rh", "Rh", "Rh", "Rh", "Rh", "Rh", "Rh", "Rh", "Rh", "Rh", "Rh", "Rh", "Y", "Rh", "Rh", "Rh", "Rh", "Rh", "Rh", "Rh", "Rh", "Rh", "Rh", "Rh", "Rh", "Rh", "Rh", "Rh", "Rh", "Rh", "Rh", "Rh", "Rh", "Rh", "Rh", "Rh", "Rh", "Rh", "Rh", "Rh", "Rh", "Rh", "Rh", "Rh"], "cell": [[7.5994, 0.0, 0.0], [0.0, 8.496387, 0.0], [1.89985, 0.849639, 19.427952]], "positions": [[7.595599, 0.942517, 15.003922], [1.886716, 2.698594, 16.152884], [7.596313, 4.371327, 16.861839], [7.597088, 1.822708, 17.719006], [1.889161, 3.529808, 18.634488], [9.494544, 0.976964, 19.441964], [1.897787, 1.808328, 0.838436], [3.798155, 3.525576, 1.747498], [3.798261, 0.960409, 2.612706], [1.897964, 2.695451, 3.257105], [1.897498, 8.526103, 4.428243], [2.047947, 2.302353, 13.80566], [3.796022, 4.171021, 13.192354], [7.596096, 1.574206, 12.263595], [1.892667, 3.310333, 11.391723], [1.876963, 0.733042, 10.573661], [7.595519, 2.457333, 9.734409], [1.894632, 4.151882, 8.842278], [1.896293, 1.587652, 8.060544], [3.79627, 3.319998, 7.162244], [7.595092, 0.777633, 6.260532], [1.893034, 2.48121, 5.61799], [2.047802, 5.266084, 15.1326], [3.796968, 6.938649, 16.234725], [1.889515, 8.626175, 16.867904], [1.889283, 6.061786, 17.757648], [3.797623, 7.792815, 18.65351], [3.797633, 5.220525, 19.465634], [3.795661, 6.058488, 0.856327], [5.698336, 7.773325, 1.736988], [5.698795, 5.208891, 2.623746], [3.798387, 6.955622, 3.262431], [3.795929, 4.271049, 4.424936], [3.796133, 6.694563, 13.795527], [5.67364, 8.382044, 13.133484], [1.878635, 5.861027, 12.26457], [3.795207, 7.570278, 11.345804], [3.796194, 4.990743, 10.616427], [1.893487, 6.688254, 9.7057], [3.796081, 8.397562, 8.818115], [3.796096, 5.828287, 8.067968], [5.693048, 7.562606, 7.16231], [1.89903, 5.024097, 6.256765], [3.79562, 6.721102, 5.617533], [3.794981, 0.737141, 15.021611], [5.706425, 2.698452, 16.152271], [3.79691, 4.351391, 16.928129], [3.797163, 1.808675, 17.716247], [5.705865, 3.529774, 18.634167], [5.699986, 0.977159, 19.441966], [5.697202, 1.805408, 0.845192], [7.597525, 3.525706, 1.747717], [7.597832, 0.96034, 2.612749], [5.697657, 2.697148, 3.25874], [5.696261, 8.525654, 4.423512], [5.544918, 2.301261, 13.805444], [7.5952, 4.077257, 13.690771], [3.796083, 1.591306, 12.143829], [5.698214, 3.309753, 11.390971], [5.714579, 0.733019, 10.573296], [3.795563, 2.452087, 9.678566], [5.697668, 4.151948, 8.841998], [5.695665, 1.587622, 8.060602], [7.596047, 3.316499, 7.176588], [3.796372, 0.778132, 6.252521], [5.698122, 2.480326, 5.618394], [5.544078, 5.267391, 15.132204], [7.597086, 6.888632, 16.188672], [5.704304, 8.626137, 16.868093], [5.705551, 6.061925, 17.757781], [7.596856, 7.786345, 18.630628], [7.597178, 5.228733, 19.472174], [7.598834, 6.057553, 0.855491], [1.89762, 7.779566, 1.748004], [1.89738, 5.208599, 2.62197], [7.596794, 6.95717, 3.264624], [7.597362, 4.265423, 4.433196], [7.595681, 6.832732, 13.824454], [1.918432, 8.382633, 13.134614], [5.713625, 5.860886, 12.26444], [7.59512, 7.524465, 11.347377], [7.595449, 4.981927, 10.619881], [5.698155, 6.688182, 9.706039], [7.595732, 8.395162, 8.811246], [7.595648, 5.831663, 8.048061], [1.899567, 7.563092, 7.162083], [5.69276, 5.023947, 6.256426], [7.595222, 6.720821, 5.620522]]}, "relaxed_by_dft_angstrom": {"symbols": ["Rh", "Rh", "Rh", "Rh", "Rh", "Rh", "Rh", "Rh", "Rh", "Rh", "Rh", "Rh", "Rh", "Rh", "Rh", "Rh", "Rh", "Rh", "Rh", "Rh", "Rh", "Rh", "Rh", "Rh", "Rh", "Rh", "Rh", "Rh", "Rh", "Rh", "Rh", "Rh", "Rh", "Rh", "Rh", "Rh", "Rh", "Rh", "Rh", "Rh", "Rh", "Rh", "Rh", "Rh", "Rh", "Rh", "Rh", "Rh", "Rh", "Rh", "Rh", "Rh", "Rh", "Rh", "Rh", "Rh", "Y", "Rh", "Rh", "Rh", "Rh", "Rh", "Rh", "Rh", "Rh", "Rh", "Rh", "Rh", "Rh", "Rh", "Rh", "Rh", "Rh", "Rh", "Rh", "Rh", "Rh", "Rh", "Rh", "Rh", "Rh", "Rh", "Rh", "Rh", "Rh", "Rh", "Rh", "Rh"], "cell": [[7.5994, 0.0, 0.0], [0.0, 8.496387, 0.0], [1.89985, 0.849639, 19.427952]], "positions": [[7.596601, 0.930754, 15.00793], [1.890011, 2.706042, 16.148705], [7.596581, 4.379103, 16.871858], [7.596489, 1.834536, 17.716643], [1.892711, 3.540435, 18.631225], [9.493762, 0.981981, 19.440788], [1.8971, 1.812463, 0.836727], [3.796519, 3.534308, 1.749575], [3.798142, 0.967906, 2.610884], [1.89678, 2.703599, 3.256957], [1.898085, 8.532598, 4.423509], [2.039254, 2.289003, 13.803081], [3.795976, 4.165957, 13.196819], [7.595786, 1.563809, 12.262891], [1.890946, 3.302737, 11.39203], [1.877824, 0.726301, 10.578071], [7.595897, 2.453002, 9.735766], [1.895548, 4.142266, 8.846629], [1.895167, 1.576638, 8.06091], [3.796438, 3.316744, 7.160381], [7.595575, 0.767647, 6.257687], [1.893884, 2.470873, 5.616315], [2.038237, 5.277918, 15.135678], [3.797488, 6.952072, 16.23227], [1.879825, 8.633366, 16.867586], [1.895195, 6.071192, 17.753462], [3.797473, 7.803454, 18.650067], [3.797705, 5.22589, 19.464253], [3.794712, 6.064831, 0.857009], [5.697771, 7.78399, 1.742153], [5.698028, 5.216599, 2.627011], [3.796851, 6.965199, 3.262784], [3.795621, 4.272655, 4.4202], [3.795756, 6.692434, 13.796103], [5.668272, 8.375537, 13.13868], [1.882102, 5.853289, 12.274018], [3.795995, 7.57028, 11.345539], [3.795786, 4.984977, 10.623648], [1.893782, 6.680276, 9.704959], [3.796268, 8.386123, 8.814152], [3.796317, 5.815395, 8.077083], [5.693128, 7.556145, 7.158562], [1.89897, 5.015242, 6.254698], [3.796163, 6.706777, 5.614741], [3.796239, 0.755028, 15.039971], [5.704118, 2.705847, 16.148715], [3.797288, 4.360131, 16.914054], [3.797239, 1.813874, 17.703753], [5.701579, 3.54021, 18.631267], [5.699932, 0.982245, 19.441349], [5.69722, 1.815067, 0.840088], [7.597464, 3.535447, 1.747989], [7.596265, 0.969447, 2.610309], [5.697714, 2.708232, 3.257709], [5.695734, 8.534958, 4.417793], [5.553232, 2.289253, 13.803273], [7.596231, 4.084031, 13.690162], [3.796123, 1.584213, 12.155996], [5.700828, 3.302892, 11.391546], [5.714212, 0.726258, 10.57818], [3.796065, 2.442334, 9.674776], [5.69696, 4.142463, 8.845705], [5.697484, 1.576742, 8.061821], [7.596008, 3.31044, 7.176745], [3.796964, 0.768428, 6.245758], [5.69869, 2.469616, 5.616253], [5.55387, 5.276944, 15.133622], [7.597102, 6.891483, 16.194337], [5.714466, 8.632913, 16.867457], [5.698815, 6.070779, 17.752563], [7.596465, 7.796497, 18.633032], [7.596065, 5.236929, 19.472138], [7.599005, 6.063247, 0.854763], [1.896563, 7.789945, 1.747683], [1.8966, 5.216412, 2.626643], [7.597193, 6.968633, 3.264811], [7.598219, 4.268636, 4.42747], [7.595067, 6.83833, 13.825988], [1.923456, 8.375274, 13.139126], [5.709586, 5.853284, 12.273493], [7.59568, 7.51, 11.347825], [7.595886, 4.973272, 10.623964], [5.698326, 6.680104, 9.705235], [7.595985, 8.384169, 8.811428], [7.59575, 5.821176, 8.043945], [1.899297, 7.556076, 7.159052], [5.693863, 5.015437, 6.253116], [7.596029, 6.708421, 5.616047]]}}, {"cell": "Σ5(210) tilt boundary with one Y", "site": "in place of one Rh, 0.5 Å from site 3, 15 neighbours at 2.72–3.42 Å and the next at 3.78", "energy_from_the_grain_eV": -1.378, "k_mesh": [4, 4, 2], "energy_eV": -561978.8758973933, "stress_GPa": [[0.724, -0.0011, 0.0024], [-0.0011, 0.6405, 0.64], [0.0024, 0.64, -1.6761]], "total_site_moment_bohr_magnetons": 0.0, "start_made_by": "relaxation in the learned potential PET-OMat", "start_angstrom": {"symbols": ["Rh", "Rh", "Rh", "Rh", "Rh", "Rh", "Rh", "Rh", "Rh", "Rh", "Rh", "Rh", "Rh", "Rh", "Rh", "Rh", "Rh", "Rh", "Rh", "Rh", "Rh", "Rh", "Rh", "Rh", "Rh", "Rh", "Rh", "Rh", "Rh", "Rh", "Rh", "Rh", "Rh", "Rh", "Rh", "Rh", "Rh", "Rh", "Rh", "Rh", "Rh", "Rh", "Rh", "Rh", "Rh", "Rh", "Rh", "Rh", "Rh", "Rh", "Rh", "Rh", "Y", "Rh", "Rh", "Rh", "Rh", "Rh", "Rh", "Rh", "Rh", "Rh", "Rh", "Rh", "Rh", "Rh", "Rh", "Rh", "Rh", "Rh", "Rh", "Rh", "Rh", "Rh", "Rh", "Rh", "Rh", "Rh", "Rh", "Rh", "Rh", "Rh", "Rh", "Rh", "Rh", "Rh", "Rh", "Rh"], "cell": [[7.5994, 0.0, 0.0], [0.0, 8.496387, 0.0], [1.89985, 0.849639, 19.427952]], "positions": [[7.592496, 0.868386, 14.983686], [1.896626, 2.657284, 16.181562], [7.592624, 4.357916, 16.835154], [7.599366, 1.809071, 17.720075], [1.896941, 3.531726, 18.634005], [9.496528, 0.9867, 19.44319], [1.892823, 1.825771, 0.838986], [3.79754, 3.557457, 1.608791], [3.795482, 0.960769, 2.600334], [2.045941, 2.83618, 3.247138], [2.041414, 8.344137, 4.576671], [1.896576, 2.435722, 13.818642], [3.79545, 4.172295, 13.20219], [7.597278, 1.61981, 12.277379], [1.896441, 3.330669, 11.394423], [1.896499, 0.757165, 10.621696], [7.596222, 2.457414, 9.734663], [1.893907, 4.144038, 8.849706], [1.889529, 1.581416, 8.082752], [3.796552, 3.305932, 7.175994], [7.595347, 0.753229, 6.275207], [1.886392, 2.421518, 5.591501], [1.894302, 5.103482, 14.98464], [3.800404, 6.914596, 16.168067], [1.896932, 8.611465, 16.81328], [1.896708, 6.056717, 17.677188], [3.79146, 7.801708, 18.605572], [3.780787, 5.240985, 19.393071], [3.796695, 6.064773, 0.787846], [5.720998, 7.785524, 1.738285], [5.671884, 5.245183, 2.534919], [3.796489, 6.936, 3.233449], [3.797402, 4.38853, 4.451994], [3.799065, 6.67973, 13.816457], [5.695445, 8.423661, 13.196548], [1.897631, 5.863723, 12.28358], [3.795705, 7.580423, 11.399754], [3.79542, 5.001087, 10.622998], [1.898152, 6.70087, 9.744747], [3.796716, 8.398096, 8.871057], [3.79637, 5.817022, 8.102641], [5.70414, 7.548102, 7.213882], [1.887986, 4.996852, 6.281752], [3.797187, 6.676502, 5.673781], [3.798755, 0.868447, 14.983536], [5.696429, 2.636293, 16.167749], [3.800058, 4.357708, 16.834772], [3.794129, 1.809656, 17.720415], [5.696899, 3.545854, 18.572825], [5.697082, 0.986028, 19.442653], [5.70026, 1.825735, 0.837924], [7.596751, 3.565841, 1.727767], [7.597967, 1.053608, 3.129325], [5.547529, 2.83301, 3.247175], [5.550049, 8.349219, 4.573503], [5.696883, 2.438523, 13.808359], [7.597561, 4.173171, 13.194806], [3.795791, 1.621696, 12.27599], [5.695375, 3.331858, 11.389247], [5.696111, 0.75776, 10.620322], [3.795895, 2.456229, 9.728962], [5.699226, 4.144342, 8.848496], [5.703909, 1.581266, 8.082366], [7.597101, 3.291002, 7.176863], [3.796815, 0.77916, 6.338523], [5.70624, 2.42431, 5.592609], [5.697045, 5.099829, 14.978535], [7.592455, 6.915328, 16.166892], [5.696356, 8.610666, 16.850796], [5.696988, 6.05911, 17.68862], [7.602284, 7.801351, 18.605999], [7.613367, 5.24112, 19.393053], [7.59652, 6.106319, 0.795018], [1.872131, 7.785734, 1.738026], [1.922578, 5.246281, 2.533732], [7.596036, 6.782768, 3.266982], [7.595668, 4.184325, 4.447085], [7.593946, 6.678785, 13.813402], [1.897867, 8.42273, 13.199893], [5.69565, 5.862608, 12.280632], [7.595929, 7.579137, 11.400502], [7.596661, 5.004604, 10.612455], [5.694194, 6.700767, 9.744739], [7.596381, 8.390566, 8.878026], [7.596357, 5.8214, 8.081282], [1.890452, 7.548119, 7.214045], [5.705472, 4.997687, 6.281849], [7.596421, 6.727854, 5.631994]]}, "relaxed_by_dft_angstrom": {"symbols": ["Rh", "Rh", "Rh", "Rh", "Rh", "Rh", "Rh", "Rh", "Rh", "Rh", "Rh", "Rh", "Rh", "Rh", "Rh", "Rh", "Rh", "Rh", "Rh", "Rh", "Rh", "Rh", "Rh", "Rh", "Rh", "Rh", "Rh", "Rh", "Rh", "Rh", "Rh", "Rh", "Rh", "Rh", "Rh", "Rh", "Rh", "Rh", "Rh", "Rh", "Rh", "Rh", "Rh", "Rh", "Rh", "Rh", "Rh", "Rh", "Rh", "Rh", "Rh", "Rh", "Y", "Rh", "Rh", "Rh", "Rh", "Rh", "Rh", "Rh", "Rh", "Rh", "Rh", "Rh", "Rh", "Rh", "Rh", "Rh", "Rh", "Rh", "Rh", "Rh", "Rh", "Rh", "Rh", "Rh", "Rh", "Rh", "Rh", "Rh", "Rh", "Rh", "Rh", "Rh", "Rh", "Rh", "Rh", "Rh"], "cell": [[7.5994, 0.0, 0.0], [0.0, 8.496387, 0.0], [1.89985, 0.849639, 19.427952]], "positions": [[7.59276, 0.875067, 14.981053], [1.896248, 2.666008, 16.1806], [7.59311, 4.36512, 16.836361], [7.602537, 1.81361, 17.723046], [1.896975, 3.539685, 18.637256], [9.49655, 0.995615, 19.447332], [1.895385, 1.831484, 0.836688], [3.796575, 3.56403, 1.617948], [3.797559, 0.963739, 2.59834], [2.038215, 2.841559, 3.24593], [2.032951, 8.346625, 4.571438], [1.895703, 2.426899, 13.81687], [3.793629, 4.163558, 13.199578], [7.595597, 1.611842, 12.280258], [1.895607, 3.323973, 11.392459], [1.896929, 0.750545, 10.626618], [7.596596, 2.449145, 9.728107], [1.894809, 4.139766, 8.849192], [1.893792, 1.573887, 8.083823], [3.79646, 3.306457, 7.160358], [7.596263, 0.750755, 6.279301], [1.889253, 2.422385, 5.590575], [1.894618, 5.102333, 14.983131], [3.80022, 6.928373, 16.162926], [1.896619, 8.616682, 16.803694], [1.896675, 6.067266, 17.679143], [3.789711, 7.810426, 18.606466], [3.779761, 5.247694, 19.395702], [3.796316, 6.064751, 0.785722], [5.716042, 7.793791, 1.747591], [5.665652, 5.248396, 2.538143], [3.796847, 6.934201, 3.2338], [3.796591, 4.380143, 4.469664], [3.801357, 6.666199, 13.816668], [5.693893, 8.416265, 13.202173], [1.896781, 5.8576, 12.28732], [3.796248, 7.574227, 11.401456], [3.794918, 4.994389, 10.623594], [1.898409, 6.698303, 9.741444], [3.796856, 8.3953, 8.868994], [3.796715, 5.8117, 8.09996], [5.698671, 7.54407, 7.205573], [1.88003, 4.99402, 6.281071], [3.796891, 6.672397, 5.670766], [3.799651, 0.877968, 14.982582], [5.696908, 2.643056, 16.171627], [3.799684, 4.365341, 16.835207], [3.790032, 1.814524, 17.722967], [5.696333, 3.557788, 18.57197], [5.696362, 0.990372, 19.446253], [5.697966, 1.83196, 0.836241], [7.596601, 3.58077, 1.725439], [7.595765, 1.047838, 3.118923], [5.555085, 2.842278, 3.245848], [5.560961, 8.346048, 4.571797], [5.697126, 2.43193, 13.809511], [7.598903, 4.164422, 13.194093], [3.796895, 1.615428, 12.281292], [5.697211, 3.324721, 11.387037], [5.695967, 0.751006, 10.623588], [3.796057, 2.454285, 9.727371], [5.698685, 4.140236, 8.848503], [5.699544, 1.574178, 8.082764], [7.596348, 3.285075, 7.172957], [3.796912, 0.774422, 6.325513], [5.704552, 2.422016, 5.590057], [5.697876, 5.088071, 14.971118], [7.592597, 6.926689, 16.163141], [5.696308, 8.621106, 16.863237], [5.696297, 6.065387, 17.683938], [7.603536, 7.810428, 18.606738], [7.613175, 5.247729, 19.395934], [7.596734, 6.121002, 0.797361], [1.877049, 7.794277, 1.749428], [1.927782, 5.248479, 2.538642], [7.595618, 6.780217, 3.266256], [7.59719, 4.199008, 4.453436], [7.590805, 6.668198, 13.813868], [1.898983, 8.413059, 13.207557], [5.69579, 5.854762, 12.281387], [7.596316, 7.570344, 11.401282], [7.597526, 4.99766, 10.615677], [5.694584, 6.697584, 9.741808], [7.596333, 8.386322, 8.873428], [7.5964, 5.81336, 8.082068], [1.8951, 7.544807, 7.205468], [5.713662, 4.993853, 6.280024], [7.596887, 6.72915, 5.635528]]}}, {"cell": "clean Σ9(221) tilt boundary", "k_mesh": [4, 4, 2], "energy_eV": -615856.3910071611, "stress_GPa": [[0.2942, -0.0, -0.0], [-0.0, -0.4854, -0.0], [-0.0, -0.0, -0.7075]], "total_site_moment_bohr_magnetons": 0.0, "start_made_by": "relaxation in the learned potential PET-OMat", "start_angstrom": {"symbols": ["Rh", "Rh", "Rh", "Rh", "Rh", "Rh", "Rh", "Rh", "Rh", "Rh", "Rh", "Rh", "Rh", "Rh", "Rh", "Rh", "Rh", "Rh", "Rh", "Rh", "Rh", "Rh", "Rh", "Rh", "Rh", "Rh", "Rh", "Rh", "Rh", "Rh", "Rh", "Rh", "Rh", "Rh", "Rh", "Rh", "Rh", "Rh", "Rh", "Rh", "Rh", "Rh", "Rh", "Rh", "Rh", "Rh", "Rh", "Rh", "Rh", "Rh", "Rh", "Rh", "Rh", "Rh", "Rh", "Rh", "Rh", "Rh", "Rh", "Rh", "Rh", "Rh", "Rh", "Rh", "Rh", "Rh", "Rh", "Rh", "Rh", "Rh", "Rh", "Rh", "Rh", "Rh", "Rh", "Rh", "Rh", "Rh", "Rh", "Rh", "Rh", "Rh", "Rh", "Rh", "Rh", "Rh", "Rh", "Rh", "Rh", "Rh", "Rh", "Rh", "Rh", "Rh", "Rh", "Rh"], "cell": [[8.060381, -0.0, -0.0], [-0.0, 8.060381, -0.0], [0.0, 0.0, 20.782022]], "positions": [[3.3586, 7.579174, 16.051456], [4.701997, 1.852554, 16.621307], [3.3586, 4.03587, 17.299337], [4.701997, 6.291034, 17.965432], [3.3586, 0.482644, 18.555604], [4.701997, 2.700612, 19.188815], [3.3586, 4.92499, 19.835748], [4.701997, 7.198304, 20.455529], [0.671807, 1.362302, 0.320441], [2.015203, 3.58027, 0.953652], [0.671807, 5.832261, 1.543824], [2.015203, 0.027043, 2.209919], [0.671807, 2.21036, 2.887949], [2.015203, 4.54412, 3.4578], [0.671807, 6.694467, 4.010562], [2.015203, 2.664277, 5.107683], [2.015203, 5.428828, 15.498694], [3.3586, 1.398637, 14.401573], [2.015203, 3.548984, 13.848811], [3.3586, 5.882744, 13.27896], [2.015203, 8.066061, 12.600929], [3.3586, 2.260843, 11.934835], [2.015203, 4.512834, 11.344663], [3.3586, 6.730802, 10.711452], [2.015203, 0.8948, 10.064519], [3.3586, 3.168114, 9.444737], [2.015203, 5.392493, 8.797804], [3.3586, 7.61046, 8.164593], [2.015203, 1.80207, 7.574421], [3.3586, 4.057234, 6.908327], [2.015203, 6.240551, 6.230296], [3.3586, 0.51393, 5.660445], [6.045394, 7.579174, 16.051456], [7.388791, 1.852554, 16.621307], [6.045394, 4.03587, 17.299337], [7.388791, 6.291034, 17.965432], [6.045394, 0.482644, 18.555604], [7.388791, 2.700612, 19.188815], [6.045394, 4.92499, 19.835748], [7.388791, 7.198304, 20.455529], [3.3586, 1.362302, 0.320441], [4.701997, 3.58027, 0.953652], [3.3586, 5.832261, 1.543824], [4.701997, 0.027043, 2.209919], [3.3586, 2.21036, 2.887949], [4.701997, 4.54412, 3.4578], [3.3586, 6.694467, 4.010562], [4.701997, 2.664277, 5.107683], [4.701997, 5.428828, 15.498694], [6.045394, 1.398637, 14.401573], [4.701997, 3.548984, 13.848811], [6.045394, 5.882744, 13.27896], [4.701997, 8.066061, 12.600929], [6.045394, 2.260843, 11.934835], [4.701997, 4.512834, 11.344663], [6.045394, 6.730802, 10.711452], [4.701997, 0.8948, 10.064519], [6.045394, 3.168114, 9.444737], [4.701997, 5.392493, 8.797804], [6.045394, 7.61046, 8.164593], [4.701997, 1.80207, 7.574421], [6.045394, 4.057234, 6.908327], [4.701997, 6.240551, 6.230296], [6.045394, 0.51393, 5.660445], [0.671807, 7.579174, 16.051456], [2.015203, 1.852554, 16.621307], [0.671807, 4.03587, 17.299337], [2.015203, 6.291034, 17.965432], [0.671807, 0.482644, 18.555604], [2.015203, 2.700612, 19.188815], [0.671807, 4.92499, 19.835748], [2.015203, 7.198304, 20.455529], [6.045394, 1.362302, 0.320441], [7.388791, 3.58027, 0.953652], [6.045394, 5.832261, 1.543824], [7.388791, 0.027043, 2.209919], [6.045394, 2.21036, 2.887949], [7.388791, 4.54412, 3.4578], [6.045394, 6.694467, 4.010562], [7.388791, 2.664277, 5.107683], [7.388791, 5.428828, 15.498694], [0.671807, 1.398637, 14.401573], [7.388791, 3.548984, 13.848811], [0.671807, 5.882744, 13.27896], [7.388791, 8.066061, 12.600929], [0.671807, 2.260843, 11.934835], [7.388791, 4.512834, 11.344663], [0.671807, 6.730802, 10.711452], [7.388791, 0.8948, 10.064519], [0.671807, 3.168114, 9.444737], [7.388791, 5.392493, 8.797804], [0.671807, 7.61046, 8.164593], [7.388791, 1.80207, 7.574421], [0.671807, 4.057234, 6.908327], [7.388791, 6.240551, 6.230296], [0.671807, 0.51393, 5.660445]]}, "relaxed_by_dft_angstrom": {"symbols": ["Rh", "Rh", "Rh", "Rh", "Rh", "Rh", "Rh", "Rh", "Rh", "Rh", "Rh", "Rh", "Rh", "Rh", "Rh", "Rh", "Rh", "Rh", "Rh", "Rh", "Rh", "Rh", "Rh", "Rh", "Rh", "Rh", "Rh", "Rh", "Rh", "Rh", "Rh", "Rh", "Rh", "Rh", "Rh", "Rh", "Rh", "Rh", "Rh", "Rh", "Rh", "Rh", "Rh", "Rh", "Rh", "Rh", "Rh", "Rh", "Rh", "Rh", "Rh", "Rh", "Rh", "Rh", "Rh", "Rh", "Rh", "Rh", "Rh", "Rh", "Rh", "Rh", "Rh", "Rh", "Rh", "Rh", "Rh", "Rh", "Rh", "Rh", "Rh", "Rh", "Rh", "Rh", "Rh", "Rh", "Rh", "Rh", "Rh", "Rh", "Rh", "Rh", "Rh", "Rh", "Rh", "Rh", "Rh", "Rh", "Rh", "Rh", "Rh", "Rh", "Rh", "Rh", "Rh", "Rh"], "cell": [[8.060381, 0.0, 0.0], [0.0, 8.060381, 0.0], [0.0, 0.0, 20.782022]], "positions": [[3.3586, 7.581341, 16.048625], [4.701997, 1.863163, 16.630248], [3.3586, 4.046292, 17.308897], [4.701997, 6.29341, 17.966564], [3.3586, 0.483321, 18.555436], [4.701997, 2.701338, 19.191984], [3.3586, 4.923671, 19.841101], [4.701997, 7.199623, 20.450177], [0.671807, 1.361575, 0.317271], [2.015203, 3.579593, 0.95382], [0.671807, 5.829884, 1.542692], [2.015203, 0.016621, 2.200359], [0.671807, 2.199751, 2.879008], [2.015203, 4.541954, 3.460631], [0.671807, 6.699629, 4.013869], [2.015203, 2.669439, 5.104376], [2.015203, 5.423666, 15.495387], [3.3586, 1.393475, 14.40488], [2.015203, 3.551151, 13.851642], [3.3586, 5.893353, 13.270019], [2.015203, 8.076483, 12.59137], [3.3586, 2.26322, 11.933703], [2.015203, 4.513511, 11.344831], [3.3586, 6.731529, 10.708282], [2.015203, 0.893481, 10.059166], [3.3586, 3.169433, 9.45009], [2.015203, 5.391766, 8.800973], [3.3586, 7.609784, 8.164425], [2.015203, 1.799694, 7.575553], [3.3586, 4.046812, 6.917886], [2.015203, 6.229941, 6.239237], [3.3586, 0.511763, 5.657614], [6.045394, 7.581341, 16.048625], [7.388791, 1.863163, 16.630248], [6.045394, 4.046292, 17.308897], [7.388791, 6.29341, 17.966564], [6.045394, 0.483321, 18.555436], [7.388791, 2.701338, 19.191984], [6.045394, 4.923671, 19.841101], [7.388791, 7.199623, 20.450177], [3.3586, 1.361575, 0.317271], [4.701997, 3.579593, 0.95382], [3.3586, 5.829884, 1.542692], [4.701997, 0.016621, 2.200359], [3.3586, 2.199751, 2.879008], [4.701997, 4.541954, 3.460631], [3.3586, 6.699629, 4.013869], [4.701997, 2.669439, 5.104376], [4.701997, 5.423666, 15.495387], [6.045394, 1.393475, 14.40488], [4.701997, 3.551151, 13.851642], [6.045394, 5.893353, 13.270019], [4.701997, 8.076483, 12.59137], [6.045394, 2.26322, 11.933703], [4.701997, 4.513511, 11.344831], [6.045394, 6.731529, 10.708282], [4.701997, 0.893481, 10.059166], [6.045394, 3.169433, 9.45009], [4.701997, 5.391766, 8.800973], [6.045394, 7.609784, 8.164425], [4.701997, 1.799694, 7.575553], [6.045394, 4.046812, 6.917886], [4.701997, 6.229941, 6.239237], [6.045394, 0.511763, 5.657614], [0.671807, 7.581341, 16.048625], [2.015203, 1.863163, 16.630248], [0.671807, 4.046292, 17.308897], [2.015203, 6.29341, 17.966564], [0.671807, 0.483321, 18.555436], [2.015203, 2.701338, 19.191984], [0.671807, 4.923671, 19.841101], [2.015203, 7.199623, 20.450177], [6.045394, 1.361575, 0.317271], [7.388791, 3.579593, 0.95382], [6.045394, 5.829884, 1.542692], [7.388791, 0.016621, 2.200359], [6.045394, 2.199751, 2.879008], [7.388791, 4.541954, 3.460631], [6.045394, 6.699629, 4.013869], [7.388791, 2.669439, 5.104376], [7.388791, 5.423666, 15.495387], [0.671807, 1.393475, 14.40488], [7.388791, 3.551151, 13.851642], [0.671807, 5.893353, 13.270019], [7.388791, 8.076483, 12.59137], [0.671807, 2.26322, 11.933703], [7.388791, 4.513511, 11.344831], [0.671807, 6.731529, 10.708282], [7.388791, 0.893481, 10.059166], [0.671807, 3.169433, 9.45009], [7.388791, 5.391766, 8.800973], [0.671807, 7.609784, 8.164425], [7.388791, 1.799694, 7.575553], [0.671807, 4.046812, 6.917886], [7.388791, 6.229941, 6.239237], [0.671807, 0.511763, 5.657614]]}}, {"cell": "Σ9(221) tilt boundary with one Y", "site": "in place of one Rh, 0.4 Å from site 2, with like sites only 2.69 Å apart, 11 neighbours at 2.55–3.07 Å and the next at 3.37", "energy_from_the_grain_eV": -0.887, "k_mesh": [4, 4, 2], "energy_eV": -613302.7811206521, "stress_GPa": [[-1.0928, -0.0, -0.0], [-0.0, -2.5305, 0.4439], [-0.0, 0.4439, -2.5811]], "total_site_moment_bohr_magnetons": 0.0, "start_made_by": "relaxation in the learned potential PET-OMat", "start_angstrom": {"symbols": ["Rh", "Rh", "Rh", "Rh", "Rh", "Rh", "Rh", "Rh", "Rh", "Rh", "Rh", "Rh", "Rh", "Rh", "Rh", "Rh", "Rh", "Rh", "Rh", "Rh", "Rh", "Rh", "Rh", "Rh", "Rh", "Rh", "Rh", "Rh", "Rh", "Rh", "Rh", "Rh", "Rh", "Rh", "Rh", "Rh", "Rh", "Rh", "Rh", "Rh", "Rh", "Rh", "Rh", "Rh", "Rh", "Rh", "Rh", "Rh", "Rh", "Rh", "Rh", "Rh", "Rh", "Rh", "Rh", "Rh", "Rh", "Rh", "Rh", "Rh", "Rh", "Rh", "Rh", "Rh", "Y", "Rh", "Rh", "Rh", "Rh", "Rh", "Rh", "Rh", "Rh", "Rh", "Rh", "Rh", "Rh", "Rh", "Rh", "Rh", "Rh", "Rh", "Rh", "Rh", "Rh", "Rh", "Rh", "Rh", "Rh", "Rh", "Rh", "Rh", "Rh", "Rh", "Rh", "Rh"], "cell": [[8.060381, 0.0, 0.0], [0.0, 8.060381, 0.0], [0.0, 0.0, 20.782022]], "positions": [[3.391416, 7.523259, 16.048816], [4.702941, 1.793464, 16.678483], [3.378776, 4.009892, 17.393995], [4.702941, 6.238292, 18.003362], [3.351825, 0.426424, 18.569941], [4.702941, 2.636699, 19.238238], [3.364045, 4.879156, 19.894399], [4.702941, 7.164014, 20.475842], [0.672751, 1.335053, 0.366697], [2.014675, 3.547852, 0.988721], [0.672751, 5.803356, 1.557862], [2.017749, -0.015621, 2.220929], [0.672751, 2.162745, 2.907355], [2.015213, 4.53259, 3.47022], [0.672751, 6.680345, 4.029043], [2.016933, 2.692696, 5.116292], [2.065408, 5.206458, 15.531649], [3.344342, 1.464793, 14.43647], [2.069265, 3.646462, 13.676272], [3.355996, 5.989886, 13.339074], [2.002229, 8.146206, 12.628036], [3.370254, 2.285882, 11.898415], [2.029937, 4.574368, 11.27877], [3.353631, 6.7959, 10.725288], [2.013877, 0.933751, 10.042082], [3.365417, 3.21078, 9.431671], [2.01923, 5.442881, 8.7869], [3.359113, 7.650155, 8.156659], [2.016781, 1.833756, 7.567171], [3.36223, 4.086345, 6.915293], [2.015988, 6.26919, 6.246081], [3.360216, 0.534215, 5.639883], [6.014467, 7.523259, 16.048816], [7.367279, 1.838126, 16.696058], [6.027106, 4.009892, 17.393995], [7.395665, 6.256987, 17.991439], [6.054057, 0.426424, 18.569941], [7.391109, 2.650842, 19.238425], [6.041838, 4.879156, 19.894399], [7.393966, 7.170584, 20.470322], [3.356811, 1.32278, 0.35177], [4.702941, 3.549678, 0.974242], [3.358095, 5.806084, 1.568184], [4.702941, -0.011512, 2.221499], [3.36179, 2.165584, 2.909888], [4.702941, 4.527134, 3.465304], [3.361912, 6.678547, 4.034115], [4.702941, 2.692962, 5.11757], [4.702941, 5.335537, 15.541638], [6.061541, 1.464793, 14.43647], [4.702941, 3.594973, 13.789111], [6.049887, 5.989886, 13.339074], [4.702941, 8.13759, 12.607203], [6.035629, 2.285882, 11.898415], [4.702941, 4.579256, 11.340607], [6.052251, 6.7959, 10.725288], [4.702941, 0.925795, 10.042313], [6.040465, 3.21078, 9.431671], [4.702941, 5.445925, 8.812821], [6.046769, 7.650155, 8.156659], [4.702941, 1.831002, 7.567378], [6.043652, 4.086345, 6.915293], [4.702941, 6.26782, 6.25679], [6.045666, 0.534215, 5.639883], [0.672751, 7.51409, 15.604384], [2.038603, 1.838126, 16.696058], [0.672751, 4.011548, 17.363244], [2.010218, 6.256987, 17.991439], [0.672751, 0.433717, 18.559165], [2.014774, 2.650842, 19.238425], [0.672751, 4.890818, 19.861594], [2.011916, 7.170584, 20.470322], [6.049071, 1.32278, 0.35177], [7.391207, 3.547852, 0.988721], [6.047788, 5.806084, 1.568184], [7.388133, -0.015621, 2.220929], [6.044092, 2.165584, 2.909888], [7.39067, 4.53259, 3.47022], [6.043971, 6.678547, 4.034115], [7.388949, 2.692696, 5.116292], [7.340474, 5.206458, 15.531649], [0.672751, 1.719402, 14.42876], [7.336617, 3.646462, 13.676272], [0.672751, 5.875799, 13.217546], [7.403653, 8.146206, 12.628036], [0.672751, 2.310492, 11.880803], [7.375946, 4.574368, 11.27877], [0.672751, 6.793974, 10.707077], [7.392005, 0.933751, 10.042082], [0.672751, 3.216242, 9.4172], [7.386652, 5.442881, 8.7869], [0.672751, 7.650433, 8.15504], [7.389101, 1.833756, 7.567171], [0.672751, 4.087034, 6.907731], [7.389895, 6.26919, 6.246081], [0.672751, 0.535733, 5.636754]]}, "relaxed_by_dft_angstrom": {"symbols": ["Rh", "Rh", "Rh", "Rh", "Rh", "Rh", "Rh", "Rh", "Rh", "Rh", "Rh", "Rh", "Rh", "Rh", "Rh", "Rh", "Rh", "Rh", "Rh", "Rh", "Rh", "Rh", "Rh", "Rh", "Rh", "Rh", "Rh", "Rh", "Rh", "Rh", "Rh", "Rh", "Rh", "Rh", "Rh", "Rh", "Rh", "Rh", "Rh", "Rh", "Rh", "Rh", "Rh", "Rh", "Rh", "Rh", "Rh", "Rh", "Rh", "Rh", "Rh", "Rh", "Rh", "Rh", "Rh", "Rh", "Rh", "Rh", "Rh", "Rh", "Rh", "Rh", "Rh", "Rh", "Y", "Rh", "Rh", "Rh", "Rh", "Rh", "Rh", "Rh", "Rh", "Rh", "Rh", "Rh", "Rh", "Rh", "Rh", "Rh", "Rh", "Rh", "Rh", "Rh", "Rh", "Rh", "Rh", "Rh", "Rh", "Rh", "Rh", "Rh", "Rh", "Rh", "Rh", "Rh"], "cell": [[8.060381, 0.0, 0.0], [0.0, 8.060381, 0.0], [0.0, 0.0, 20.782022]], "positions": [[3.396222, 7.541888, 16.072284], [4.702941, 1.817551, 16.662733], [3.380032, 4.019414, 17.389749], [4.702941, 6.243914, 18.008481], [3.347874, 0.438553, 18.566509], [4.702941, 2.641577, 19.235127], [3.367182, 4.882882, 19.894111], [4.702941, 7.171874, 20.477262], [0.672751, 1.344883, 0.362991], [2.013055, 3.553087, 0.990034], [0.672751, 5.808538, 1.555331], [2.018452, -0.010306, 2.219713], [0.672751, 2.163483, 2.90634], [2.014052, 4.538314, 3.472468], [0.672751, 6.686168, 4.02732], [2.018289, 2.692613, 5.114257], [2.076816, 5.22466, 15.530009], [3.348622, 1.447507, 14.427048], [2.06053, 3.629047, 13.703059], [3.357266, 5.962129, 13.317735], [2.007497, 8.128849, 12.621746], [3.370128, 2.287376, 11.902527], [2.027896, 4.562782, 11.286254], [3.354889, 6.784162, 10.718228], [2.014164, 0.930369, 10.044758], [3.365975, 3.205123, 9.433947], [2.018107, 5.437379, 8.787546], [3.360381, 7.646089, 8.157008], [2.017232, 1.832426, 7.565305], [3.360707, 4.087317, 6.915671], [2.015209, 6.270087, 6.245248], [3.361567, 0.535034, 5.642401], [6.00966, 7.541888, 16.072284], [7.371721, 1.854143, 16.673261], [6.02585, 4.019414, 17.389749], [7.394915, 6.257918, 17.999642], [6.058008, 0.438553, 18.566509], [7.388546, 2.661134, 19.233021], [6.038701, 4.882882, 19.894111], [7.394676, 7.176174, 20.470506], [3.355029, 1.328489, 0.348032], [4.702941, 3.550631, 0.981324], [3.359183, 5.80951, 1.569497], [4.702941, -0.005675, 2.220513], [3.361765, 2.167748, 2.911312], [4.702941, 4.531575, 3.472893], [3.36091, 6.684588, 4.033155], [4.702941, 2.693993, 5.120372], [4.702941, 5.360706, 15.536066], [6.05726, 1.447507, 14.427048], [4.702941, 3.580427, 13.814584], [6.048616, 5.962129, 13.317735], [4.702941, 8.125342, 12.600744], [6.035754, 2.287376, 11.902527], [4.702941, 4.568688, 11.344672], [6.050994, 6.784162, 10.718228], [4.702941, 0.921921, 10.048793], [6.039907, 3.205123, 9.433947], [4.702941, 5.438575, 8.807421], [6.045501, 7.646089, 8.157008], [4.702941, 1.830442, 7.570362], [6.045175, 4.087317, 6.915671], [4.702941, 6.26539, 6.250565], [6.044316, 0.535034, 5.642401], [0.672751, 7.504426, 15.650702], [2.034161, 1.854143, 16.673261], [0.672751, 4.019784, 17.354803], [2.010967, 6.257918, 17.999642], [0.672751, 0.451264, 18.553135], [2.017336, 2.661134, 19.233021], [0.672751, 4.892792, 19.863126], [2.011207, 7.176174, 20.470506], [6.050853, 1.328489, 0.348032], [7.392828, 3.553087, 0.990034], [6.0467, 5.80951, 1.569497], [7.387431, -0.010306, 2.219713], [6.044117, 2.167748, 2.911312], [7.39183, 4.538314, 3.472468], [6.044972, 6.684588, 4.033155], [7.387594, 2.692613, 5.114257], [7.329066, 5.22466, 15.530009], [0.672751, 1.659416, 14.392155], [7.345352, 3.629047, 13.703059], [0.672751, 5.873239, 13.227808], [7.398386, 8.128849, 12.621746], [0.672751, 2.307321, 11.873213], [7.377986, 4.562782, 11.286254], [0.672751, 6.781795, 10.70805], [7.391719, 0.930369, 10.044758], [0.672751, 3.210109, 9.416879], [7.387775, 5.437379, 8.787546], [0.672751, 7.646974, 8.158046], [7.38865, 1.832426, 7.565305], [0.672751, 4.088174, 6.903192], [7.390674, 6.270087, 6.245248], [0.672751, 0.534759, 5.642025]]}}, {"cell": "Σ9(221) tilt boundary with one Y", "site": "in place of one Rh, 0.3 Å from site 3, with like sites only 2.69 Å apart, 13 neighbours at 2.68–3.38 Å and the next at 3.87", "energy_from_the_grain_eV": -0.481, "k_mesh": [4, 4, 2], "energy_eV": -613302.3588067641, "stress_GPa": [[-1.6613, -0.0, -0.0], [-0.0, -1.8673, -0.7681], [-0.0, -0.7681, -2.9461]], "total_site_moment_bohr_magnetons": 0.0, "start_made_by": "relaxation in the learned potential PET-OMat", "start_angstrom": {"symbols": ["Rh", "Y", "Rh", "Rh", "Rh", "Rh", "Rh", "Rh", "Rh", "Rh", "Rh", "Rh", "Rh", "Rh", "Rh", "Rh", "Rh", "Rh", "Rh", "Rh", "Rh", "Rh", "Rh", "Rh", "Rh", "Rh", "Rh", "Rh", "Rh", "Rh", "Rh", "Rh", "Rh", "Rh", "Rh", "Rh", "Rh", "Rh", "Rh", "Rh", "Rh", "Rh", "Rh", "Rh", "Rh", "Rh", "Rh", "Rh", "Rh", "Rh", "Rh", "Rh", "Rh", "Rh", "Rh", "Rh", "Rh", "Rh", "Rh", "Rh", "Rh", "Rh", "Rh", "Rh", "Rh", "Rh", "Rh", "Rh", "Rh", "Rh", "Rh", "Rh", "Rh", "Rh", "Rh", "Rh", "Rh", "Rh", "Rh", "Rh", "Rh", "Rh", "Rh", "Rh", "Rh", "Rh", "Rh", "Rh", "Rh", "Rh", "Rh", "Rh", "Rh", "Rh", "Rh", "Rh"], "cell": [[8.060381, 0.0, 0.0], [0.0, 8.060381, 0.0], [0.0, 0.0, 20.782022]], "positions": [[3.355163, 7.547859, 16.04947], [4.702941, 2.127843, 16.489538], [3.282235, 4.196175, 17.440084], [4.702941, 6.369587, 17.995585], [3.35967, 0.550408, 18.56976], [4.702941, 2.780484, 19.271556], [3.360544, 5.005458, 19.90005], [4.702941, 7.266751, 20.475552], [0.672751, 1.419659, 0.340086], [2.016439, 3.63836, 0.97704], [0.672751, 5.880933, 1.566008], [2.016523, 0.069794, 2.230792], [0.672751, 2.257673, 2.872489], [2.01544, 4.579106, 3.507629], [0.672751, 6.737689, 4.020113], [2.013851, 2.635045, 5.097918], [2.008234, 5.415372, 15.497805], [3.309792, 1.271059, 14.317456], [2.027459, 3.491211, 13.889814], [3.364156, 5.829551, 13.261749], [1.997648, 7.99099, 12.533532], [3.360333, 2.218459, 11.900451], [2.018846, 4.461791, 11.342521], [3.361278, 6.676388, 10.679689], [2.01238, 0.851545, 10.03933], [3.356027, 3.132356, 9.431542], [2.014348, 5.347055, 8.783537], [3.358736, 7.568259, 8.155779], [2.014714, 1.769887, 7.574751], [3.359799, 4.008965, 6.903641], [2.015501, 6.184997, 6.221804], [3.358465, 0.493104, 5.687057], [6.05072, 7.547859, 16.04947], [7.42012, 1.913868, 16.611039], [6.123647, 4.196175, 17.440084], [7.408501, 6.405571, 18.007664], [6.046212, 0.550408, 18.56976], [7.382847, 2.752052, 19.217029], [6.045338, 5.005458, 19.90005], [7.400271, 7.25032, 20.504267], [3.358631, 1.417143, 0.339451], [4.702941, 3.649136, 1.011559], [3.359806, 5.883837, 1.584945], [4.702941, 0.068981, 2.219559], [3.357652, 2.254302, 2.878169], [4.702941, 4.578854, 3.512356], [3.359762, 6.743219, 4.025307], [4.702941, 2.633149, 5.099762], [4.702941, 5.360175, 15.511075], [6.09609, 1.271059, 14.317456], [4.702941, 3.490821, 13.792741], [6.041726, 5.829551, 13.261749], [4.702941, 8.016571, 12.555844], [6.04555, 2.218459, 11.900451], [4.702941, 4.471503, 11.300586], [6.044604, 6.676388, 10.679689], [4.702941, 0.848605, 10.043039], [6.049856, 3.132356, 9.431542], [4.702941, 5.349532, 8.779951], [6.047147, 7.568259, 8.155779], [4.702941, 1.76811, 7.574632], [6.046084, 4.008965, 6.903641], [4.702941, 6.186476, 6.221701], [6.047417, 0.493104, 5.687057], [0.672751, 7.602795, 16.075015], [1.985763, 1.913868, 16.611039], [0.672751, 4.098096, 17.339266], [1.997382, 6.405571, 18.007664], [0.672751, 0.546522, 18.576236], [2.023035, 2.752052, 19.217029], [0.672751, 4.979373, 19.865391], [2.005612, 7.25032, 20.504267], [6.047252, 1.417143, 0.339451], [7.389443, 3.63836, 0.97704], [6.046076, 5.883837, 1.584945], [7.389359, 0.069794, 2.230792], [6.048231, 2.254302, 2.878169], [7.390442, 4.579106, 3.507629], [6.04612, 6.743219, 4.025307], [7.392031, 2.635045, 5.097918], [7.397648, 5.415372, 15.497805], [0.672751, 1.327217, 14.376435], [7.378424, 3.491211, 13.889814], [0.672751, 5.824317, 13.249544], [7.408235, 7.99099, 12.533532], [0.672751, 2.220265, 11.926891], [7.387036, 4.461791, 11.342521], [0.672751, 6.677117, 10.682966], [7.393502, 0.851545, 10.03933], [0.672751, 3.133376, 9.447088], [7.391535, 5.347055, 8.783537], [0.672751, 7.563878, 8.15031], [7.391169, 1.769887, 7.574751], [0.672751, 4.009786, 6.911461], [7.390382, 6.184997, 6.221804], [0.672751, 0.490758, 5.682643]]}, "relaxed_by_dft_angstrom": {"symbols": ["Rh", "Y", "Rh", "Rh", "Rh", "Rh", "Rh", "Rh", "Rh", "Rh", "Rh", "Rh", "Rh", "Rh", "Rh", "Rh", "Rh", "Rh", "Rh", "Rh", "Rh", "Rh", "Rh", "Rh", "Rh", "Rh", "Rh", "Rh", "Rh", "Rh", "Rh", "Rh", "Rh", "Rh", "Rh", "Rh", "Rh", "Rh", "Rh", "Rh", "Rh", "Rh", "Rh", "Rh", "Rh", "Rh", "Rh", "Rh", "Rh", "Rh", "Rh", "Rh", "Rh", "Rh", "Rh", "Rh", "Rh", "Rh", "Rh", "Rh", "Rh", "Rh", "Rh", "Rh", "Rh", "Rh", "Rh", "Rh", "Rh", "Rh", "Rh", "Rh", "Rh", "Rh", "Rh", "Rh", "Rh", "Rh", "Rh", "Rh", "Rh", "Rh", "Rh", "Rh", "Rh", "Rh", "Rh", "Rh", "Rh", "Rh", "Rh", "Rh", "Rh", "Rh", "Rh", "Rh"], "cell": [[8.060381, 0.0, 0.0], [0.0, 8.060381, 0.0], [0.0, 0.0, 20.782022]], "positions": [[3.353988, 7.541509, 16.041003], [4.702941, 2.121161, 16.492858], [3.278791, 4.190364, 17.432074], [4.702941, 6.379521, 17.993429], [3.36006, 0.550611, 18.566514], [4.702941, 2.780468, 19.273871], [3.363596, 5.002706, 19.894438], [4.702941, 7.260318, 20.477028], [0.672751, 1.42063, 0.341444], [2.018333, 3.637629, 0.977911], [0.672751, 5.879079, 1.569993], [2.015835, 0.070755, 2.234119], [0.672751, 2.258338, 2.877404], [2.018178, 4.576121, 3.498055], [0.672751, 6.727675, 4.023687], [2.012558, 2.643153, 5.100594], [2.005817, 5.404116, 15.498355], [3.316622, 1.287692, 14.321309], [2.020396, 3.489862, 13.873424], [3.369026, 5.830536, 13.268968], [1.995783, 7.990495, 12.544195], [3.358016, 2.2162, 11.904379], [2.018302, 4.46117, 11.341294], [3.359275, 6.677113, 10.684161], [2.013292, 0.849207, 10.040503], [3.357208, 3.132239, 9.432247], [2.015415, 5.349322, 8.786282], [3.358159, 7.572647, 8.156349], [2.013572, 1.770011, 7.574473], [3.361271, 4.013059, 6.902247], [2.016461, 6.18986, 6.226238], [3.35853, 0.500404, 5.678648], [6.051895, 7.541509, 16.041003], [7.415184, 1.917573, 16.612013], [6.127091, 4.190364, 17.432074], [7.41012, 6.409329, 18.005277], [6.045823, 0.550611, 18.566514], [7.38077, 2.747325, 19.213782], [6.042287, 5.002706, 19.894438], [7.399364, 7.24706, 20.504617], [3.357566, 1.413872, 0.339989], [4.702941, 3.645516, 1.017993], [3.358414, 5.88629, 1.584805], [4.702941, 0.069467, 2.218537], [3.356743, 2.251264, 2.882076], [4.702941, 4.578258, 3.503559], [3.360742, 6.738991, 4.027651], [4.702941, 2.640586, 5.100047], [4.702941, 5.361447, 15.519986], [6.08926, 1.287692, 14.321309], [4.702941, 3.498219, 13.784947], [6.036857, 5.830536, 13.268968], [4.702941, 8.011032, 12.564005], [6.047867, 2.2162, 11.904379], [4.702941, 4.474309, 11.299489], [6.046608, 6.677113, 10.684161], [4.702941, 0.849762, 10.047674], [6.048675, 3.132239, 9.432247], [4.702941, 5.353784, 8.780434], [6.047723, 7.572647, 8.156349], [4.702941, 1.767644, 7.575824], [6.044611, 4.013059, 6.902247], [4.702941, 6.191937, 6.22532], [6.047352, 0.500404, 5.678648], [0.672751, 7.587326, 16.062985], [1.990699, 1.917573, 16.612013], [0.672751, 4.099045, 17.343427], [1.995763, 6.409329, 18.005277], [0.672751, 0.546859, 18.577416], [2.025112, 2.747325, 19.213782], [0.672751, 4.976966, 19.862089], [2.006519, 7.24706, 20.504617], [6.048317, 1.413872, 0.339989], [7.38755, 3.637629, 0.977911], [6.047469, 5.88629, 1.584805], [7.390047, 0.070755, 2.234119], [6.049139, 2.251264, 2.882076], [7.387704, 4.576121, 3.498055], [6.04514, 6.738991, 4.027651], [7.393325, 2.643153, 5.100594], [7.400065, 5.404116, 15.498355], [0.672751, 1.329148, 14.380329], [7.385486, 3.489862, 13.873424], [0.672751, 5.819547, 13.25126], [7.4101, 7.990495, 12.544195], [0.672751, 2.213808, 11.923524], [7.387581, 4.46117, 11.341294], [0.672751, 6.676874, 10.689113], [7.392591, 0.849207, 10.040503], [0.672751, 3.133416, 9.445225], [7.390467, 5.349322, 8.786282], [0.672751, 7.565817, 8.151877], [7.392311, 1.770011, 7.574473], [0.672751, 4.014437, 6.912875], [7.389421, 6.18986, 6.226238], [0.672751, 0.493679, 5.675498]]}}, {"cell": "Σ9(221) tilt boundary with one Y", "site": "in place of one Rh, 0.3 Å from site 4, with like sites only 2.69 Å apart, 11 neighbours at 2.66–3.04 Å and the next at 3.41", "energy_from_the_grain_eV": -0.431, "k_mesh": [4, 4, 2], "energy_eV": -613302.3441648172, "stress_GPa": [[-1.9738, -0.0, -0.0], [-0.0, -2.9404, -0.1093], [-0.0, -0.1093, -2.0319]], "total_site_moment_bohr_magnetons": 0.0, "start_made_by": "relaxation in the learned potential PET-OMat", "start_angstrom": {"symbols": ["Rh", "Rh", "Rh", "Rh", "Rh", "Rh", "Rh", "Rh", "Rh", "Rh", "Rh", "Rh", "Rh", "Rh", "Rh", "Rh", "Rh", "Rh", "Rh", "Rh", "Rh", "Rh", "Rh", "Rh", "Rh", "Rh", "Rh", "Rh", "Rh", "Rh", "Rh", "Rh", "Rh", "Rh", "Rh", "Rh", "Rh", "Rh", "Rh", "Rh", "Rh", "Rh", "Rh", "Rh", "Rh", "Rh", "Rh", "Rh", "Rh", "Rh", "Rh", "Rh", "Rh", "Rh", "Rh", "Rh", "Rh", "Rh", "Rh", "Rh", "Rh", "Rh", "Rh", "Rh", "Rh", "Rh", "Y", "Rh", "Rh", "Rh", "Rh", "Rh", "Rh", "Rh", "Rh", "Rh", "Rh", "Rh", "Rh", "Rh", "Rh", "Rh", "Rh", "Rh", "Rh", "Rh", "Rh", "Rh", "Rh", "Rh", "Rh", "Rh", "Rh", "Rh", "Rh", "Rh"], "cell": [[8.060381, 0.0, 0.0], [0.0, 8.060381, 0.0], [0.0, 0.0, 20.782022]], "positions": [[3.406976, 7.630452, 16.129828], [4.702941, 1.931971, 16.613482], [3.387961, 4.101028, 17.315612], [4.702941, 6.302333, 18.012295], [3.380505, 0.515426, 18.620071], [4.702941, 2.727196, 19.193784], [3.345276, 4.936648, 19.851709], [4.702941, 7.199132, 20.491953], [0.672751, 1.38111, 0.339246], [2.013357, 3.597586, 0.97059], [0.672751, 5.846774, 1.582536], [2.015262, 0.03365, 2.226928], [0.672751, 2.219267, 2.888537], [2.017546, 4.549415, 3.494359], [0.672751, 6.704989, 4.022335], [2.014817, 2.652861, 5.112151], [2.063631, 5.641762, 15.36385], [3.3589, 1.374835, 14.406434], [2.01897, 3.559762, 13.878989], [3.382582, 5.838132, 13.172935], [2.01499, 8.063059, 12.595362], [3.358422, 2.2495, 11.94018], [2.013367, 4.480221, 11.31749], [3.358398, 6.720175, 10.694336], [2.014527, 0.882632, 10.06498], [3.359956, 3.145982, 9.440117], [2.016043, 5.375661, 8.793753], [3.359459, 7.596415, 8.164561], [2.015346, 1.779498, 7.576103], [3.359103, 4.031154, 6.91819], [2.015739, 6.214828, 6.240448], [3.35978, 0.502913, 5.663071], [5.998907, 7.630452, 16.129828], [7.323028, 1.757652, 16.688668], [6.017921, 4.101028, 17.315612], [7.378833, 6.331944, 17.99126], [6.025377, 0.515426, 18.620071], [7.382142, 2.728802, 19.22513], [6.060606, 4.936648, 19.851709], [7.390506, 7.213003, 20.482399], [3.367978, 1.375666, 0.356549], [4.702941, 3.59744, 0.972109], [3.355609, 5.833419, 1.567367], [4.702941, 0.033801, 2.211763], [3.35905, 2.217776, 2.895217], [4.702941, 4.549583, 3.485006], [3.363059, 6.706344, 4.023393], [4.702941, 2.655696, 5.111384], [4.702941, 5.507153, 15.469568], [6.046982, 1.374835, 14.406434], [4.702941, 3.544146, 13.886551], [6.0233, 5.838132, 13.172935], [4.702941, 8.062921, 12.586442], [6.04746, 2.2495, 11.94018], [4.702941, 4.473187, 11.315977], [6.047484, 6.720175, 10.694336], [4.702941, 0.882512, 10.060496], [6.045926, 3.145982, 9.440117], [4.702941, 5.376198, 8.793126], [6.046423, 7.596415, 8.164561], [4.702941, 1.780797, 7.575159], [6.046779, 4.031154, 6.91819], [4.702941, 6.215489, 6.241075], [6.046102, 0.502913, 5.663071], [0.672751, 7.624407, 16.132548], [2.082854, 1.757652, 16.688668], [0.672751, 4.002747, 16.974348], [2.027049, 6.331944, 17.99126], [0.672751, 0.515348, 18.603909], [2.02374, 2.728802, 19.22513], [0.672751, 4.945885, 19.858282], [2.015377, 7.213003, 20.482399], [6.037904, 1.375666, 0.356549], [7.392525, 3.597586, 0.97059], [6.050273, 5.833419, 1.567367], [7.39062, 0.03365, 2.226928], [6.046833, 2.217776, 2.895217], [7.388337, 4.549415, 3.494359], [6.042823, 6.706344, 4.023393], [7.391066, 2.652861, 5.112151], [7.342251, 5.641762, 15.36385], [0.672751, 1.391414, 14.436891], [7.386912, 3.559762, 13.878989], [0.672751, 5.853122, 13.189864], [7.390893, 8.063059, 12.595362], [0.672751, 2.251293, 11.957212], [7.392516, 4.480221, 11.31749], [0.672751, 6.718679, 10.694822], [7.391355, 0.882632, 10.06498], [0.672751, 3.145055, 9.445449], [7.38984, 5.375661, 8.793753], [0.672751, 7.596229, 8.165098], [7.390536, 1.779498, 7.576103], [0.672751, 4.030335, 6.919916], [7.390143, 6.214828, 6.240448], [0.672751, 0.500464, 5.663913]]}, "relaxed_by_dft_angstrom": {"symbols": ["Rh", "Rh", "Rh", "Rh", "Rh", "Rh", "Rh", "Rh", "Rh", "Rh", "Rh", "Rh", "Rh", "Rh", "Rh", "Rh", "Rh", "Rh", "Rh", "Rh", "Rh", "Rh", "Rh", "Rh", "Rh", "Rh", "Rh", "Rh", "Rh", "Rh", "Rh", "Rh", "Rh", "Rh", "Rh", "Rh", "Rh", "Rh", "Rh", "Rh", "Rh", "Rh", "Rh", "Rh", "Rh", "Rh", "Rh", "Rh", "Rh", "Rh", "Rh", "Rh", "Rh", "Rh", "Rh", "Rh", "Rh", "Rh", "Rh", "Rh", "Rh", "Rh", "Rh", "Rh", "Rh", "Rh", "Y", "Rh", "Rh", "Rh", "Rh", "Rh", "Rh", "Rh", "Rh", "Rh", "Rh", "Rh", "Rh", "Rh", "Rh", "Rh", "Rh", "Rh", "Rh", "Rh", "Rh", "Rh", "Rh", "Rh", "Rh", "Rh", "Rh", "Rh", "Rh", "Rh"], "cell": [[8.060381, 0.0, 0.0], [0.0, 8.060381, 0.0], [0.0, 0.0, 20.782022]], "positions": [[3.412645, 7.625208, 16.110554], [4.702941, 1.915824, 16.630778], [3.38977, 4.092929, 17.321804], [4.702941, 6.305858, 18.007472], [3.385493, 0.509991, 18.622952], [4.702941, 2.721856, 19.200727], [3.342332, 4.937363, 19.843099], [4.702941, 7.191864, 20.494223], [0.672751, 1.375698, 0.341703], [2.012371, 3.595504, 0.965028], [0.672751, 5.843999, 1.589859], [2.014044, 0.03307, 2.229022], [0.672751, 2.225522, 2.884938], [2.017797, 4.546717, 3.49205], [0.672751, 6.703975, 4.023468], [2.014487, 2.655576, 5.114829], [2.059945, 5.628489, 15.374427], [3.361986, 1.396261, 14.409736], [2.018514, 3.566075, 13.867096], [3.38086, 5.844031, 13.184713], [2.015966, 8.069496, 12.605451], [3.359466, 2.24773, 11.93405], [2.013023, 4.487072, 11.320197], [3.357446, 6.725847, 10.700515], [2.015069, 0.884041, 10.06339], [3.360139, 3.148155, 9.440656], [2.016407, 5.379091, 8.797107], [3.358476, 7.597282, 8.163875], [2.015007, 1.780667, 7.576395], [3.358609, 4.034127, 6.92092], [2.016848, 6.214287, 6.239556], [3.359283, 0.505632, 5.660309], [5.993237, 7.625208, 16.110554], [7.33014, 1.741495, 16.6889], [6.016113, 4.092929, 17.321804], [7.381028, 6.335168, 17.985431], [6.02039, 0.509991, 18.622952], [7.384844, 2.726547, 19.218181], [6.06355, 4.937363, 19.843099], [7.392263, 7.209461, 20.480071], [3.36929, 1.370234, 0.360868], [4.702941, 3.597288, 0.969405], [3.354712, 5.829191, 1.567489], [4.702941, 0.031498, 2.217519], [3.357084, 2.218719, 2.897238], [4.702941, 4.547534, 3.482042], [3.364864, 6.704893, 4.022796], [4.702941, 2.661549, 5.113998], [4.702941, 5.489475, 15.475923], [6.043896, 1.396261, 14.409736], [4.702941, 3.548571, 13.864398], [6.025022, 5.844031, 13.184713], [4.702941, 8.065247, 12.59732], [6.046416, 2.24773, 11.93405], [4.702941, 4.483751, 11.317745], [6.048436, 6.725847, 10.700515], [4.702941, 0.880104, 10.057359], [6.045744, 3.148155, 9.440656], [4.702941, 5.378847, 8.796605], [6.047406, 7.597282, 8.163875], [4.702941, 1.78194, 7.574517], [6.047273, 4.034127, 6.92092], [4.702941, 6.21757, 6.242371], [6.046599, 0.505632, 5.660309], [0.672751, 7.616939, 16.111763], [2.075742, 1.741495, 16.6889], [0.672751, 3.986571, 16.973923], [2.024854, 6.335168, 17.985431], [0.672751, 0.51508, 18.601428], [2.021038, 2.726547, 19.218181], [0.672751, 4.947745, 19.853829], [2.013619, 7.209461, 20.480071], [6.036592, 1.370234, 0.360868], [7.393511, 3.595504, 0.965028], [6.05117, 5.829191, 1.567489], [7.391839, 0.03307, 2.229022], [6.048798, 2.218719, 2.897238], [7.388086, 4.546717, 3.49205], [6.041019, 6.704893, 4.022796], [7.391395, 2.655576, 5.114829], [7.345937, 5.628489, 15.374427], [0.672751, 1.408348, 14.432072], [7.387368, 3.566075, 13.867096], [0.672751, 5.861971, 13.197887], [7.389917, 8.069496, 12.605451], [0.672751, 2.251296, 11.951652], [7.392859, 4.487072, 11.320197], [0.672751, 6.726711, 10.701874], [7.390814, 0.884041, 10.06339], [0.672751, 3.147618, 9.445158], [7.389475, 5.379091, 8.797107], [0.672751, 7.596553, 8.166686], [7.390875, 1.780667, 7.576395], [0.672751, 4.033844, 6.920566], [7.389035, 6.214287, 6.239556], [0.672751, 0.501735, 5.662517]]}}, {"cell": "clean Σ5(100) twist boundary", "k_mesh": [4, 4, 2], "energy_eV": -641516.1895458375, "stress_GPa": [[0.8023, 0.0, -0.0], [0.0, 0.8023, -0.0], [-0.0, -0.0, -0.1472]], "total_site_moment_bohr_magnetons": 0.0, "start_made_by": "relaxation in the learned potential PET-OMat", "start_angstrom": {"symbols": ["Rh", "Rh", "Rh", "Rh", "Rh", "Rh", "Rh", "Rh", "Rh", "Rh", "Rh", "Rh", "Rh", "Rh", "Rh", "Rh", "Rh", "Rh", "Rh", "Rh", "Rh", "Rh", "Rh", "Rh", "Rh", "Rh", "Rh", "Rh", "Rh", "Rh", "Rh", "Rh", "Rh", "Rh", "Rh", "Rh", "Rh", "Rh", "Rh", "Rh", "Rh", "Rh", "Rh", "Rh", "Rh", "Rh", "Rh", "Rh", "Rh", "Rh", "Rh", "Rh", "Rh", "Rh", "Rh", "Rh", "Rh", "Rh", "Rh", "Rh", "Rh", "Rh", "Rh", "Rh", "Rh", "Rh", "Rh", "Rh", "Rh", "Rh", "Rh", "Rh", "Rh", "Rh", "Rh", "Rh", "Rh", "Rh", "Rh", "Rh", "Rh", "Rh", "Rh", "Rh", "Rh", "Rh", "Rh", "Rh", "Rh", "Rh", "Rh", "Rh", "Rh", "Rh", "Rh", "Rh", "Rh", "Rh", "Rh", "Rh"], "cell": [[8.060381, -2.686794, 0.0], [2.686794, 8.060381, 0.0], [0.0, 0.0, 19.503282]], "positions": [[8.083359, 2.701958, 15.791338], [2.668111, 2.695696, 15.791338], [2.692072, 5.36479, 15.791338], [8.062528, -2.67476, 15.519738], [8.059397, 0.032864, 15.791338], [9.422802, 4.045449, 17.599945], [4.035563, 4.025347, 17.599945], [6.715907, 1.372307, 17.599945], [1.328668, 1.352205, 17.599945], [1.345544, 4.042224, 17.627482], [0.002148, 0.012033, 0.010569], [8.048191, 0.004111, 0.010569], [8.054606, 2.713164, 0.010569], [2.696864, 2.68449, 0.010569], [2.703279, 5.393543, 0.010569], [1.328668, 1.352205, 1.924476], [1.345544, 4.042224, 1.896938], [9.422802, 4.045449, 1.924476], [4.035563, 4.025347, 1.924476], [6.715907, 1.372307, 1.924476], [2.668111, 2.695696, 3.733082], [2.692072, 5.36479, 3.733082], [5.375735, 2.698827, 4.004682], [8.059397, 0.032864, 3.733082], [8.083359, 2.701958, 3.733082], [2.972624, 6.206444, 13.484723], [7.778846, -0.80879, 13.484723], [7.241705, 2.98251, 13.484723], [9.405925, 1.35543, 13.756323], [3.509765, 2.415144, 13.484723], [7.537876, 1.098317, 11.676117], [1.602657, 2.174174, 11.676117], [9.148812, 3.22348, 11.676117], [3.213594, 4.299337, 11.676117], [5.375735, 2.698827, 11.64858], [9.405925, 1.35543, 9.76221], [3.480039, 2.423431, 9.76221], [2.964337, 6.176718, 9.76221], [7.787133, -0.779064, 9.76221], [7.271431, 2.974223, 9.76221], [3.213594, 4.299337, 7.848304], [8.062528, -2.67476, 7.875841], [7.537876, 1.098317, 7.848304], [1.602657, 2.174174, 7.848304], [9.148812, 3.22348, 7.848304], [7.778846, -0.80879, 6.039697], [7.241705, 2.98251, 6.039697], [9.405925, 1.35543, 5.768097], [3.509765, 2.415144, 6.039697], [2.972624, 6.206444, 6.039697], [2.709772, 0.015165, 15.791338], [8.041698, 5.382489, 15.791338], [5.378866, -0.008797, 15.791338], [5.375735, 2.698827, 15.519738], [5.372603, 5.406451, 15.791338], [4.049214, 1.358655, 17.599945], [6.722357, -1.34824, 17.599945], [4.029113, 6.745894, 17.599945], [6.702255, 4.038999, 17.599945], [4.032338, -1.331364, 17.627482], [5.375735, 2.698827, 0.010569], [5.361397, 5.377698, 0.010569], [2.681018, 0.026371, 0.010569], [8.070451, 5.371283, 0.010569], [5.390072, 0.019956, 0.010569], [6.702255, 4.038999, 1.924476], [4.032338, -1.331364, 1.896938], [4.049214, 1.358655, 1.924476], [6.722357, -1.34824, 1.924476], [4.029113, 6.745894, 1.924476], [8.041698, 5.382489, 3.733082], [5.378866, -0.008797, 3.733082], [8.062528, -2.67476, 4.004682], [5.372603, 5.406451, 3.733082], [2.709772, 0.015165, 3.733082], [5.659418, 0.832857, 13.484723], [5.092052, 4.564797, 13.484723], [1.868117, 0.295716, 13.484723], [4.032338, -1.331364, 13.756323], [8.883352, 5.101938, 13.484723], [4.851082, 6.471904, 11.676117], [6.976245, 4.860968, 11.676117], [3.775225, 0.536686, 11.676117], [5.900388, -1.07425, 11.676117], [8.062528, -2.67476, 11.64858], [4.032338, -1.331364, 9.76221], [8.853626, 5.110225, 9.76221], [5.65113, 0.803131, 9.76221], [5.100339, 4.594523, 9.76221], [1.897844, 0.287429, 9.76221], [5.900388, -1.07425, 7.848304], [5.375735, 2.698827, 7.875841], [4.851082, 6.471904, 7.848304], [6.976245, 4.860968, 7.848304], [3.775225, 0.536686, 7.848304], [5.092052, 4.564797, 6.039697], [1.868117, 0.295716, 6.039697], [4.032338, -1.331364, 5.768097], [8.883352, 5.101938, 6.039697], [5.659418, 0.832857, 6.039697]]}, "relaxed_by_dft_angstrom": {"symbols": ["Rh", "Rh", "Rh", "Rh", "Rh", "Rh", "Rh", "Rh", "Rh", "Rh", "Rh", "Rh", "Rh", "Rh", "Rh", "Rh", "Rh", "Rh", "Rh", "Rh", "Rh", "Rh", "Rh", "Rh", "Rh", "Rh", "Rh", "Rh", "Rh", "Rh", "Rh", "Rh", "Rh", "Rh", "Rh", "Rh", "Rh", "Rh", "Rh", "Rh", "Rh", "Rh", "Rh", "Rh", "Rh", "Rh", "Rh", "Rh", "Rh", "Rh", "Rh", "Rh", "Rh", "Rh", "Rh", "Rh", "Rh", "Rh", "Rh", "Rh", "Rh", "Rh", "Rh", "Rh", "Rh", "Rh", "Rh", "Rh", "Rh", "Rh", "Rh", "Rh", "Rh", "Rh", "Rh", "Rh", "Rh", "Rh", "Rh", "Rh", "Rh", "Rh", "Rh", "Rh", "Rh", "Rh", "Rh", "Rh", "Rh", "Rh", "Rh", "Rh", "Rh", "Rh", "Rh", "Rh", "Rh", "Rh", "Rh", "Rh"], "cell": [[8.060381, -2.686794, 0.0], [2.686794, 8.060381, 0.0], [0.0, 0.0, 19.503282]], "positions": [[8.09272, 2.694908, 15.78222], [2.65875, 2.702746, 15.78222], [2.685023, 5.35543, 15.78222], [8.062528, -2.674761, 15.528626], [8.066447, 0.042224, 15.78222], [9.417969, 4.045945, 17.601695], [4.03606, 4.030181, 17.601695], [6.71541, 1.367473, 17.601695], [1.333501, 1.351709, 17.601695], [1.345544, 4.042224, 17.639641], [0.002147, 0.012033, 0.010569], [8.04953, 7.3e-05, 0.010569], [8.050569, 2.711825, 0.010569], [2.700901, 2.685829, 0.010569], [2.701939, 5.397581, 0.010569], [1.333501, 1.351709, 1.922726], [1.345544, 4.042224, 1.884779], [9.417969, 4.045945, 1.922726], [4.03606, 4.030181, 1.922726], [6.71541, 1.367473, 1.922726], [2.65875, 2.702746, 3.7422], [2.685023, 5.35543, 3.7422], [5.375735, 2.698827, 3.995795], [8.066447, 0.042224, 3.7422], [8.09272, 2.694908, 3.7422], [2.9726, 6.218163, 13.493841], [7.778869, -0.820509, 13.493841], [7.229986, 2.982486, 13.493841], [9.405925, 1.35543, 13.747436], [3.521483, 2.415168, 13.493841], [7.535373, 1.094152, 11.674367], [1.606822, 2.171672, 11.674367], [9.144648, 3.225982, 11.674367], [3.216097, 4.303502, 11.674367], [5.375735, 2.698827, 11.63642], [9.405925, 1.35543, 9.76221], [3.477612, 2.426925, 9.76221], [2.960843, 6.174292, 9.76221], [7.790626, -0.776638, 9.76221], [7.273857, 2.970729, 9.76221], [3.216097, 4.303502, 7.850054], [8.062528, -2.674761, 7.888], [7.535373, 1.094152, 7.850054], [1.606822, 2.171672, 7.850054], [9.144648, 3.225982, 7.850054], [7.778869, -0.820509, 6.030579], [7.229986, 2.982486, 6.030579], [9.405925, 1.35543, 5.776985], [3.521483, 2.415168, 6.030579], [2.9726, 6.218163, 6.030579], [2.719132, 0.008115, 15.78222], [8.032337, 5.389539, 15.78222], [5.371816, -0.018158, 15.78222], [5.375735, 2.698827, 15.528626], [5.379654, 5.415812, 15.78222], [4.044381, 1.359152, 17.601695], [6.722853, -1.343407, 17.601695], [4.028616, 6.741061, 17.601695], [6.707088, 4.038502, 17.601695], [4.032338, -1.331364, 17.639641], [5.375735, 2.698827, 0.010569], [5.362737, 5.373661, 0.010569], [2.676981, 0.025032, 0.010569], [8.074489, 5.372622, 0.010569], [5.388733, 0.023993, 0.010569], [6.707088, 4.038502, 1.922726], [4.032338, -1.331364, 1.884779], [4.044381, 1.359152, 1.922726], [6.722853, -1.343407, 1.922726], [4.028616, 6.741061, 1.922726], [8.032337, 5.389539, 3.7422], [5.371816, -0.018158, 3.7422], [8.062528, -2.674761, 3.995795], [5.379654, 5.415812, 3.7422], [2.719132, 0.008115, 3.7422], [5.659394, 0.844576, 13.493841], [5.092076, 4.553078, 13.493841], [1.856399, 0.295693, 13.493841], [4.032338, -1.331364, 13.747436], [8.895071, 5.101961, 13.493841], [4.84858, 6.46774, 11.674367], [6.98041, 4.858465, 11.674367], [3.77106, 0.539189, 11.674367], [5.90289, -1.070086, 11.674367], [8.062528, -2.674761, 11.63642], [4.032338, -1.331364, 9.76221], [8.8512, 5.113719, 9.76221], [5.647637, 0.800705, 9.76221], [5.103833, 4.596949, 9.76221], [1.90027, 0.283935, 9.76221], [5.90289, -1.070086, 7.850054], [5.375735, 2.698827, 7.888], [4.84858, 6.46774, 7.850054], [6.98041, 4.858465, 7.850054], [3.77106, 0.539189, 7.850054], [5.092076, 4.553078, 6.030579], [1.856399, 0.295693, 6.030579], [4.032338, -1.331364, 5.776985], [8.895071, 5.101961, 6.030579], [5.659394, 0.844576, 6.030579]]}}, {"cell": "Σ5(100) twist boundary with one Y", "site": "in place of one Rh, 0.0 Å from site 2, 12 neighbours at 2.82–2.86 Å and the next at 3.73", "energy_from_the_grain_eV": -1.147, "k_mesh": [4, 4, 2], "energy_eV": -638962.8379812039, "stress_GPa": [[-0.8481, 0.0, -0.0], [0.0, -0.8481, -0.0], [-0.0, -0.0, -2.0497]], "total_site_moment_bohr_magnetons": 0.0, "start_made_by": "relaxation in the learned potential PET-OMat", "start_angstrom": {"symbols": ["Rh", "Rh", "Rh", "Rh", "Rh", "Rh", "Rh", "Rh", "Rh", "Rh", "Rh", "Rh", "Rh", "Rh", "Rh", "Rh", "Rh", "Rh", "Rh", "Rh", "Rh", "Rh", "Rh", "Rh", "Rh", "Rh", "Rh", "Rh", "Rh", "Rh", "Rh", "Rh", "Rh", "Rh", "Rh", "Rh", "Rh", "Rh", "Rh", "Rh", "Rh", "Rh", "Rh", "Rh", "Rh", "Rh", "Rh", "Rh", "Rh", "Rh", "Rh", "Rh", "Rh", "Rh", "Rh", "Rh", "Rh", "Rh", "Rh", "Rh", "Rh", "Rh", "Rh", "Rh", "Rh", "Rh", "Rh", "Rh", "Rh", "Rh", "Rh", "Rh", "Rh", "Rh", "Rh", "Rh", "Rh", "Rh", "Rh", "Rh", "Rh", "Rh", "Rh", "Rh", "Rh", "Rh", "Rh", "Rh", "Rh", "Rh", "Rh", "Rh", "Rh", "Rh", "Rh", "Rh", "Rh", "Y", "Rh", "Rh"], "cell": [[8.060381, -2.686794, 0.0], [2.686794, 8.060381, 0.0], [0.0, 0.0, 19.503282]], "positions": [[8.092299, 2.698051, 15.785288], [2.660605, 2.706542, 15.785288], [2.685413, 5.360036, 15.785288], [8.063245, -2.671292, 15.534692], [8.067491, 0.044556, 15.785288], [9.416478, 4.050024, 17.59845], [4.037388, 4.035858, 17.59845], [6.715517, 1.368733, 17.59845], [1.336427, 1.354567, 17.59845], [1.346261, 4.045693, 17.627478], [0.002864, 0.015502, -0.004696], [8.054133, 0.000107, -0.004403], [8.047852, 2.711408, -0.004403], [2.705052, 2.693183, -0.004403], [2.698771, 5.404484, -0.004403], [1.316654, 1.379966, 1.884726], [1.346261, 4.045693, 1.874044], [9.43625, 4.024625, 1.884726], [4.011989, 4.016086, 1.884726], [6.740916, 1.388506, 1.884726], [2.659956, 2.708348, 3.736689], [2.683607, 5.359387, 3.736689], [5.376452, 2.702296, 3.994155], [8.069296, 0.045204, 3.736689], [8.092948, 2.696245, 3.736689], [2.977487, 6.221561, 13.50642], [7.775416, -0.816969, 13.50642], [7.230775, 2.990125, 13.50642], [9.406642, 1.358899, 13.765234], [3.522128, 2.414466, 13.50642], [7.535024, 1.100398, 11.697049], [1.604762, 2.174074, 11.697049], [9.148141, 3.230517, 11.697049], [3.217881, 4.304194, 11.697049], [5.376452, 2.702296, 11.656319], [9.406642, 1.358899, 9.793952], [3.474687, 2.453808, 9.803254], [2.938145, 6.174118, 9.803254], [7.814758, -0.769526, 9.803254], [7.278217, 2.950783, 9.803254], [3.214858, 4.294326, 7.877533], [8.063245, -2.671292, 7.916627], [7.538047, 1.110266, 7.877533], [1.594894, 2.177097, 7.877533], [9.15801, 3.227494, 7.877533], [7.729666, -0.792955, 6.038964], [7.254788, 3.035875, 6.038964], [9.406642, 1.358899, 5.780337], [3.498115, 2.368716, 6.038964], [3.023237, 6.197547, 6.038964], [2.722608, 0.012063, 15.784845], [8.030295, 5.392529, 15.784845], [5.373012, -0.017448, 15.784845], [5.376452, 2.702296, 15.534692], [5.379892, 5.422039, 15.784845], [4.046284, 1.361894, 17.597731], [6.722843, -1.341124, 17.597731], [4.03006, 6.745716, 17.597731], [6.706618, 4.042697, 17.597731], [4.033055, -1.327895, 17.637475], [5.376452, 2.702296, -0.004696], [5.364112, 5.379371, 0.005146], [2.679939, 0.027842, 0.005146], [8.072965, 5.37675, 0.005146], [5.388791, 0.025221, 0.005146], [6.709523, 4.035449, 1.906605], [4.033055, -1.327895, 1.894147], [4.04338, 1.369143, 1.906605], [6.730091, -1.33822, 1.906605], [4.022812, 6.742811, 1.906605], [8.072918, 5.372657, 3.688943], [5.392885, 0.025175, 3.688943], [8.063245, -2.671292, 3.994155], [5.36002, 5.379416, 3.688943], [2.679985, 0.031935, 3.688943], [5.660642, 0.849498, 13.506831], [5.092263, 4.555093, 13.506831], [1.855663, 0.299692, 13.506831], [4.033055, -1.327895, 13.757107], [8.897242, 5.104899, 13.506831], [4.849354, 6.472596, 11.69256], [6.97974, 4.861991, 11.69256], [3.773165, 0.542601, 11.69256], [5.903549, -1.068005, 11.69256], [8.063245, -2.671292, 11.656319], [4.033055, -1.327895, 9.776714], [8.848542, 5.115396, 9.788433], [5.650146, 0.800799, 9.788433], [5.102758, 4.603792, 9.788433], [1.904362, 0.289196, 9.788433], [5.926968, -1.06022, 7.905196], [5.376452, 2.702296, 7.916627], [4.825936, 6.464812, 7.905196], [6.987524, 4.838572, 7.905196], [3.76538, 0.566019, 7.905196], [5.032249, 4.484403, 6.027066], [1.784972, 0.359706, 6.027066], [4.033055, -1.327895, 5.768863], [8.967932, 5.044885, 6.027066], [5.720656, 0.920189, 6.027066]]}, "relaxed_by_dft_angstrom": {"symbols": ["Rh", "Rh", "Rh", "Rh", "Rh", "Rh", "Rh", "Rh", "Rh", "Rh", "Rh", "Rh", "Rh", "Rh", "Rh", "Rh", "Rh", "Rh", "Rh", "Rh", "Rh", "Rh", "Rh", "Rh", "Rh", "Rh", "Rh", "Rh", "Rh", "Rh", "Rh", "Rh", "Rh", "Rh", "Rh", "Rh", "Rh", "Rh", "Rh", "Rh", "Rh", "Rh", "Rh", "Rh", "Rh", "Rh", "Rh", "Rh", "Rh", "Rh", "Rh", "Rh", "Rh", "Rh", "Rh", "Rh", "Rh", "Rh", "Rh", "Rh", "Rh", "Rh", "Rh", "Rh", "Rh", "Rh", "Rh", "Rh", "Rh", "Rh", "Rh", "Rh", "Rh", "Rh", "Rh", "Rh", "Rh", "Rh", "Rh", "Rh", "Rh", "Rh", "Rh", "Rh", "Rh", "Rh", "Rh", "Rh", "Rh", "Rh", "Rh", "Rh", "Rh", "Rh", "Rh", "Rh", "Rh", "Y", "Rh", "Rh"], "cell": [[8.060381, -2.686794, 0.0], [2.686794, 8.060381, 0.0], [0.0, 0.0, 19.503282]], "positions": [[8.089333, 2.698456, 15.78692], [2.663571, 2.706136, 15.78692], [2.685818, 5.363003, 15.78692], [8.063245, -2.671292, 15.538241], [8.067085, 0.041589, 15.78692], [9.416854, 4.051802, 17.597377], [4.039165, 4.035482, 17.597377], [6.713739, 1.36911, 17.597377], [1.33605, 1.352789, 17.597377], [1.346261, 4.045693, 17.624163], [0.002864, 0.015502, -0.000846], [8.053285, 0.003811, -0.00496], [8.051555, 2.712256, -0.00496], [2.701349, 2.692336, -0.00496], [2.699619, 5.40078, -0.00496], [1.317001, 1.379432, 1.886294], [1.346261, 4.045693, 1.876634], [9.435902, 4.025159, 1.886294], [4.012522, 4.016433, 1.886294], [6.740382, 1.388159, 1.886294], [2.660927, 2.70831, 3.740943], [2.683645, 5.360358, 3.740943], [5.376452, 2.702296, 3.993831], [8.069259, 0.044233, 3.740943], [8.091977, 2.696282, 3.740943], [2.97521, 6.221503, 13.506014], [7.777694, -0.816912, 13.506014], [7.230832, 2.987847, 13.506014], [9.406642, 1.358899, 13.763228], [3.522072, 2.416744, 13.506014], [7.537087, 1.097805, 11.697262], [1.607355, 2.176138, 11.697262], [9.145549, 3.228454, 11.697262], [3.215816, 4.306787, 11.697262], [5.376452, 2.702296, 11.654695], [9.406642, 1.358899, 9.790788], [3.476395, 2.455377, 9.800042], [2.936578, 6.175826, 9.800042], [7.816326, -0.771234, 9.800042], [7.276509, 2.949215, 9.800042], [3.218442, 4.29359, 7.874558], [8.063245, -2.671292, 7.911552], [7.534461, 1.111001, 7.874558], [1.594159, 2.173512, 7.874558], [9.158745, 3.23108, 7.874558], [7.716736, -0.783598, 6.04013], [7.264146, 3.048805, 6.04013], [9.406642, 1.358899, 5.794815], [3.488758, 2.355786, 6.04013], [3.036168, 6.188189, 6.04013], [2.721775, 0.01295, 15.784504], [8.031129, 5.391642, 15.784504], [5.373899, -0.016615, 15.784504], [5.376452, 2.702296, 15.538241], [5.379004, 5.421207, 15.784504], [4.045596, 1.360688, 17.599357], [6.721638, -1.340436, 17.599357], [4.031266, 6.745028, 17.599357], [6.707308, 4.043903, 17.599357], [4.033055, -1.327895, 17.637352], [5.376452, 2.702296, -0.000846], [5.363891, 5.379033, 0.005072], [2.679602, 0.028063, 0.005072], [8.073302, 5.376528, 0.005072], [5.389013, 0.025559, 0.005072], [6.708477, 4.033176, 1.907119], [4.033055, -1.327895, 1.896025], [4.044427, 1.371415, 1.907119], [6.732365, -1.339267, 1.907119], [4.020539, 6.743858, 1.907119], [8.07532, 5.370275, 3.683874], [5.395266, 0.027576, 3.683874], [8.063245, -2.671292, 3.993831], [5.357638, 5.377015, 3.683874], [2.677584, 0.034316, 3.683874], [5.660509, 0.848374, 13.505858], [5.092395, 4.556218, 13.505858], [1.856786, 0.299559, 13.505858], [4.033055, -1.327895, 13.753254], [8.896117, 5.105032, 13.505858], [4.848292, 6.471743, 11.692776], [6.980592, 4.86093, 11.692776], [3.772312, 0.543662, 11.692776], [5.904611, -1.067152, 11.692776], [8.063245, -2.671292, 11.654695], [4.033055, -1.327895, 9.778048], [8.849012, 5.115833, 9.787747], [5.649708, 0.801268, 9.787747], [5.103195, 4.603323, 9.787747], [1.903892, 0.288759, 9.787747], [5.924048, -1.067413, 7.906823], [5.376452, 2.702296, 7.911552], [4.828856, 6.472005, 7.906823], [6.980331, 4.841493, 7.906823], [3.772573, 0.563098, 7.906823], [5.03722, 4.485244, 6.026634], [1.785812, 0.354734, 6.026634], [4.033055, -1.327895, 5.772216], [8.967091, 5.049858, 6.026634], [5.715683, 0.919348, 6.026634]]}}, {"cell": "Σ5(100) twist boundary with one Y", "site": "in place of one Rh, 0.3 Å from site 1, with like sites only 2.46 Å apart, 11 neighbours at 2.53–3.13 Å and the next at 3.50", "energy_from_the_grain_eV": -0.712, "k_mesh": [4, 4, 2], "energy_eV": -638962.3999214147, "stress_GPa": [[-0.8538, 0.1459, 0.6064], [0.1459, -0.8875, 0.3949], [0.6064, 0.3949, -2.1123]], "total_site_moment_bohr_magnetons": 0.0, "start_made_by": "relaxation in the learned potential PET-OMat", "start_angstrom": {"symbols": ["Rh", "Rh", "Rh", "Rh", "Rh", "Rh", "Rh", "Rh", "Rh", "Rh", "Rh", "Rh", "Rh", "Rh", "Rh", "Rh", "Rh", "Rh", "Rh", "Rh", "Rh", "Rh", "Rh", "Rh", "Rh", "Rh", "Rh", "Rh", "Rh", "Rh", "Rh", "Rh", "Rh", "Rh", "Rh", "Rh", "Rh", "Rh", "Rh", "Rh", "Rh", "Rh", "Rh", "Rh", "Rh", "Rh", "Rh", "Rh", "Rh", "Rh", "Rh", "Rh", "Rh", "Rh", "Rh", "Rh", "Rh", "Rh", "Rh", "Rh", "Rh", "Rh", "Rh", "Rh", "Rh", "Rh", "Rh", "Rh", "Rh", "Rh", "Rh", "Rh", "Rh", "Rh", "Y", "Rh", "Rh", "Rh", "Rh", "Rh", "Rh", "Rh", "Rh", "Rh", "Rh", "Rh", "Rh", "Rh", "Rh", "Rh", "Rh", "Rh", "Rh", "Rh", "Rh", "Rh", "Rh", "Rh", "Rh", "Rh"], "cell": [[8.060381, -2.686794, 0.0], [2.686794, 8.060381, 0.0], [0.0, 0.0, 19.503282]], "positions": [[8.151348, 2.736211, 15.75507], [2.709567, 2.744331, 15.791101], [2.74721, 5.389135, 15.778473], [8.094518, -2.649619, 15.529855], [8.126807, 0.070913, 15.777029], [9.476074, 4.094344, 17.584734], [4.100408, 4.068278, 17.588132], [6.782351, 1.397777, 17.587225], [1.39413, 1.387648, 17.591875], [1.41285, 4.089827, 17.625743], [0.082747, 0.050579, -0.008292], [8.105172, 0.060428, -0.020978], [8.112214, 2.75543, -0.018114], [2.769331, 2.725455, -0.010941], [2.750992, 5.43386, -0.033677], [1.411155, 1.42264, 1.866534], [1.420083, 4.120015, 1.847936], [9.472693, 4.10015, 1.903163], [4.102324, 4.092191, 1.87851], [6.803296, 1.396482, 1.905293], [2.732316, 2.901914, 3.719029], [2.763017, 5.475049, 3.720511], [5.389441, 2.643919, 4.007767], [8.21797, 0.067426, 3.738253], [8.149957, 2.735314, 3.754541], [2.916651, 6.198639, 13.480738], [7.723297, -0.847314, 13.516779], [7.171559, 2.951133, 13.503572], [9.372347, 1.34344, 13.744879], [3.467377, 2.375374, 13.498258], [7.479263, 1.063844, 11.690264], [1.550363, 2.138447, 11.688889], [9.082346, 3.191464, 11.689756], [3.155161, 4.271106, 11.689972], [5.312077, 2.667495, 11.650577], [9.334418, 1.322569, 9.784708], [3.411909, 2.394432, 9.777189], [2.897653, 6.134709, 9.78728], [7.726022, -0.802643, 9.787149], [7.202651, 2.934044, 9.779752], [3.150675, 4.278055, 7.874127], [7.93466, -2.714706, 7.959797], [7.460298, 1.060838, 7.862385], [1.527528, 2.173115, 7.891125], [9.075524, 3.177403, 7.868694], [7.702754, -0.851651, 6.012219], [7.164828, 2.932825, 6.030424], [9.358681, 1.340076, 5.806337], [3.427374, 2.366892, 6.041075], [2.917819, 6.189534, 6.061882], [2.778343, 0.051847, 15.755761], [8.080014, 5.436297, 15.789589], [5.434079, 0.014139, 15.780766], [5.406591, 2.722354, 15.535524], [5.438948, 5.451998, 15.771817], [4.105351, 1.399105, 17.588375], [6.784715, -1.307316, 17.592465], [4.09307, 6.779947, 17.584758], [6.761437, 4.074267, 17.58773], [4.092637, -1.282177, 17.626749], [5.464759, 2.759507, -0.028429], [5.431312, 5.433511, -0.006293], [2.745116, 0.066328, 0.011947], [8.151774, 5.401571, -0.021955], [5.453546, 0.067509, -0.001303], [6.770005, 4.067924, 1.894062], [4.113931, -1.294009, 1.850368], [4.146117, 1.427674, 1.871141], [6.807798, -1.321158, 1.897641], [4.09213, 6.787739, 1.893243], [8.038918, 5.432523, 3.730607], [5.578477, -0.013239, 3.729849], [8.003743, -2.643078, 4.003532], [5.453093, 5.35596, 3.727769], [2.846077, 0.130973, 3.953331], [5.60363, 0.820699, 13.483914], [5.027481, 4.526469, 13.518829], [1.802541, 0.261345, 13.497115], [3.995738, -1.345031, 13.740678], [8.842559, 5.066673, 13.499367], [4.792129, 6.4355, 11.683236], [6.920344, 4.823038, 11.694263], [3.714648, 0.50413, 11.681144], [5.84349, -1.101182, 11.691745], [7.999433, -2.702183, 11.645935], [3.967758, -1.374894, 9.783598], [8.780644, 5.077004, 9.790166], [5.587516, 0.767953, 9.778209], [5.042116, 4.549994, 9.789665], [1.833407, 0.252118, 9.777502], [5.839625, -1.104455, 7.872386], [5.297081, 2.65798, 7.895146], [4.784808, 6.395225, 7.897929], [6.919643, 4.784133, 7.886932], [3.709451, 0.495943, 7.877424], [5.023408, 4.509553, 6.024491], [1.720081, 0.252236, 6.210529], [4.009883, -1.445448, 5.909814], [8.838178, 5.043633, 6.044124], [5.5632, 0.804642, 6.049058]]}, "relaxed_by_dft_angstrom": {"symbols": ["Rh", "Rh", "Rh", "Rh", "Rh", "Rh", "Rh", "Rh", "Rh", "Rh", "Rh", "Rh", "Rh", "Rh", "Rh", "Rh", "Rh", "Rh", "Rh", "Rh", "Rh", "Rh", "Rh", "Rh", "Rh", "Rh", "Rh", "Rh", "Rh", "Rh", "Rh", "Rh", "Rh", "Rh", "Rh", "Rh", "Rh", "Rh", "Rh", "Rh", "Rh", "Rh", "Rh", "Rh", "Rh", "Rh", "Rh", "Rh", "Rh", "Rh", "Rh", "Rh", "Rh", "Rh", "Rh", "Rh", "Rh", "Rh", "Rh", "Rh", "Rh", "Rh", "Rh", "Rh", "Rh", "Rh", "Rh", "Rh", "Rh", "Rh", "Rh", "Rh", "Rh", "Rh", "Y", "Rh", "Rh", "Rh", "Rh", "Rh", "Rh", "Rh", "Rh", "Rh", "Rh", "Rh", "Rh", "Rh", "Rh", "Rh", "Rh", "Rh", "Rh", "Rh", "Rh", "Rh", "Rh", "Rh", "Rh", "Rh"], "cell": [[8.060381, -2.686794, 0.0], [2.686794, 8.060381, 0.0], [0.0, 0.0, 19.503282]], "positions": [[8.159075, 2.74789, 15.749271], [2.719192, 2.753086, 15.795307], [2.759247, 5.391009, 15.777889], [8.103254, -2.643036, 15.539026], [8.132195, 0.073512, 15.777585], [9.483216, 4.096379, 17.582011], [4.107415, 4.072699, 17.591465], [6.785535, 1.407723, 17.584243], [1.400042, 1.391908, 17.590935], [1.415489, 4.094165, 17.623413], [0.090681, 0.056665, -0.00844], [8.109173, 0.069565, -0.019733], [8.118252, 2.760991, -0.015257], [2.771731, 2.727117, -0.009958], [2.756788, 5.436581, -0.034122], [1.41304, 1.426572, 1.866642], [1.427914, 4.121317, 1.853058], [9.483059, 4.103903, 1.907916], [4.106288, 4.093521, 1.877105], [6.809193, 1.404671, 1.911186], [2.753114, 2.901093, 3.722549], [2.778197, 5.484345, 3.722869], [5.408623, 2.643875, 3.987214], [8.230299, 0.066947, 3.739285], [8.165411, 2.746377, 3.763251], [2.905691, 6.195669, 13.479029], [7.715024, -0.850242, 13.522066], [7.165141, 2.940853, 13.502307], [9.36367, 1.337048, 13.737491], [3.456218, 2.364854, 13.499231], [7.473409, 1.057773, 11.689991], [1.54301, 2.132615, 11.688713], [9.07547, 3.188602, 11.687392], [3.149443, 4.26538, 11.691293], [5.304125, 2.66051, 11.652972], [9.327238, 1.317726, 9.784005], [3.403843, 2.388362, 9.777151], [2.892509, 6.130102, 9.786716], [7.719527, -0.807498, 9.781908], [7.196706, 2.928891, 9.778916], [3.146008, 4.273444, 7.874185], [7.927854, -2.719309, 7.947088], [7.456478, 1.057487, 7.860912], [1.51785, 2.166466, 7.888621], [9.068883, 3.172602, 7.865479], [7.692433, -0.847845, 6.003789], [7.155104, 2.926477, 6.027833], [9.357338, 1.330774, 5.809692], [3.412024, 2.361959, 6.060908], [2.910071, 6.18458, 6.067899], [2.785432, 0.062468, 15.750455], [8.091615, 5.449064, 15.792443], [5.446653, 0.023779, 15.785018], [5.412714, 2.729613, 15.541625], [5.449987, 5.454543, 15.772135], [4.110444, 1.404359, 17.587722], [6.790663, -1.299405, 17.598217], [4.099571, 6.784538, 17.582638], [6.771774, 4.081427, 17.588972], [4.098933, -1.275028, 17.625119], [5.470763, 2.765695, -0.023252], [5.439985, 5.43866, -0.007315], [2.749463, 0.070421, 0.010741], [8.160488, 5.405994, -0.020351], [5.45761, 0.073874, 0.003452], [6.777171, 4.075306, 1.896233], [4.117303, -1.290341, 1.854479], [4.151051, 1.430127, 1.872062], [6.81105, -1.315041, 1.892949], [4.094037, 6.789589, 1.891131], [8.039709, 5.443266, 3.731736], [5.590195, -0.005624, 3.731718], [8.017027, -2.635517, 3.989683], [5.458612, 5.356763, 3.725724], [2.833803, 0.13597, 3.943068], [5.593504, 0.813149, 13.48045], [5.01603, 4.523592, 13.525675], [1.79636, 0.250599, 13.495903], [3.988941, -1.350781, 13.735675], [8.832956, 5.055576, 13.500741], [4.783587, 6.428465, 11.681504], [6.91142, 4.818386, 11.69702], [3.706642, 0.498015, 11.679516], [5.837476, -1.107505, 11.692604], [7.991705, -2.705625, 11.646989], [3.961282, -1.382826, 9.783972], [8.771538, 5.072381, 9.790013], [5.583016, 0.759943, 9.778805], [5.03703, 4.54033, 9.790426], [1.824085, 0.245365, 9.775866], [5.832803, -1.112607, 7.866887], [5.293349, 2.654418, 7.894805], [4.780255, 6.390132, 7.898759], [6.90962, 4.780748, 7.88346], [3.70678, 0.491155, 7.884983], [5.01391, 4.505319, 6.018178], [1.733802, 0.24134, 6.220149], [3.997638, -1.43721, 5.907847], [8.833661, 5.03931, 6.038248], [5.547046, 0.801767, 6.053669]]}}], "run_times": ["r²SCAN equation of state in the DFT code (1 atoms): 7 s on 16 vCPUs (AMD EPYC).", "vibrations with the learned potential PET-OMat (108 atoms): 112 s on 16 vCPUs (AMD EPYC).", "search for sites, and vibrations, with the learned potential PET-OMat, 4 runs (88 to 108 atoms): 73 to 245 s each on 16 vCPUs (AMD EPYC, Intel Xeon).", "r²SCAN relaxation, 13 runs (88 to 108 atoms): 40 to 629 s each on 16 vCPUs (AMD EPYC).", "search for the boundary's structure with the learned potential PET-OMat, 3 runs (88 to 100 atoms): 59 to 96 s each on 16 vCPUs (AMD EPYC)."]}